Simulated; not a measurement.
{"material": "Cr in Ti at 450 K", "family": "solutes at the grain boundaries of liners, plugs and other chip metals", "design": {"metal": "Ti", "solute": "Cr", "kelvin": 450}, "subject": "A solute's segregation to high-angle grain boundaries of a metal", "method": "The DFT code: r²SCAN with PAW at 420 eV and Gaussian smearing of 0.2 eV, extrapolated to none, with spin where the host is Co, and a starting spin on solutes that may keep one. One solute lies in a crystal of 96 to 128 atoms, or at one of three high-angle boundaries in a periodic bicrystal of 80 to 112. The learned potential PET-OMat (or PET-MAD, for Ti, and for O and F in Co, Mo and W) picks up to four sites at each, and DFT relaxes them. The boundaries' widths, the harmonic vibrations and the thermal expansion come from such a potential. White and Coghlan's isotherm combines the sites. Each energy is corrected, from DFT's stress, for the strain that the cell would release if the grain could swell or the boundary widen. The boundary's stiffness is the potential's.", "check_against_measurements": {"summary": "No usable free energy of one solute was found measured in any of these metals, so the checks are on others. On fourteen pairs in Cu, Ni, Al, Pt and Nb, the change between two solutes was 0.28 eV off, against 0.46 for predicting no change, and on ten in Fe it was 0.55 against 0.35, mostly since P and S were 1.1 and 0.7 eV too strong, with nearly every large change in the right direction. The measured values were about 0.6 of ours, so the error grows with the strength. Four pairs in hcp metals were checked, which is too few for a verdict. Ca and Y in Mg (−0.37 and −0.25 eV) were near the −0.32 and −0.27 that we derived from single boundaries' profiles (Mouhib 2024, whose own value from the peak is about −0.16, and Robson 2016). Co and Cr in Zr were too strong by 1.2 and 0.5 eV, against tracer diffusion's −0.07 and 0 (Corvalán Moya 2007), and the cause is unchecked. In an as-grown Ru film, which needn't be at equilibrium, one impurity that segregates in our calculation wasn't enriched at the boundaries (Wang and co-workers). Nothing checks the deepest site or the added volume, and the clean boundaries' energies, which the reports print, failed a check against hot metals, by threefold in W and Mo.", "properties": {"free energy of segregation to the boundaries": {"bar": "unchecked", "least_change_taken_as_resolved": "0.7 eV"}}, "failed": {"a clean boundary's energy": "an error in a change of 0.60 in the logarithm, against a bar of 0.30 and 0.50 for predicting no change"}}, "limits": "Three ordered boundaries stand for a polycrystal's. The sites fill independently, so solutes neither attract nor repel one another, beyond their own images 5 to 10 Å away. Whether the solute would dissolve or precipitate isn't tested. A site is set aside if the boundary rebuilds around it and stays so without the solute. In the small cell one grain can slide about 1 Å towards a solute. Such sites are kept, and their number is rough. A solute with no preference comes out near −0.05 eV, since the sites that are counted can make several monolayers. The boundaries in Ti, hcp Co and Au include twins or other boundaries of low energy, since some that are more general rebuild in the potential. r²SCAN in the DFT code gives hcp Co a fault of −75 mJ/m², against a measured 27 (Korner 1983), and magnetises Pd, which is held nonmagnetic here. The causes are unchecked. A solute with spin starts from one state in each cell, and no lower one is sought. In test cells of non-magnetic metals, of which only Cu's had a grain boundary, other starts lowered none by more than 0.13 eV, except Co in Au (0.7 eV). At the twist boundaries of Ti and hcp Co, the k-mesh lacks some of the cell's symmetry along its long axis, which the DFT code may warn of. The effect wasn't measured.", "values": [{"property": "volume that one dissolved atom adds", "value": -1.999, "unit": "Å³"}, {"property": "free energy of segregation to the boundaries", "value": -0.102, "unit": "eV"}, {"property": "segregation energy at the deepest site that was calculated", "value": -0.34, "unit": "eV"}], "free_energy_of_segregation_eV_by_kelvin": {"400": -0.117, "500": -0.086, "600": -0.056, "700": -0.027, "800": -0.0, "900": 0.025}, "report": "Ti is hcp here, with a = 2.935 Å, c = 4.637 Å and a bulk modulus of 118 GPa.\nIn the grain, Cr (in place of one Ti, 12 neighbours at 2.83–2.95 Å and the next at 4.11, +3.2 µB) changes the volume by -2.00 Å³, or -12% of one Ti atom's. The learned potential PET-MAD relaxed that cell, and r²SCAN relaxed it further.\nThe energy to move one Cr from the grain to each site, without vibrations, so that a negative one attracts it. The learned potential PET-MAD picked and first relaxed these sites, and r²SCAN in the DFT code relaxed them further wherever its forces asked for that. A site's number names a place in that clean boundary, and is the same for every solute in this metal. Its count can take in other sites that are nearly alike.\n  Σ13(31-40) tilt, clean 0.84 J/m² at 0 K:\n    -0.34 eV, counted as 2.0 sites/nm² (in place of one Ti, 0.1 Å from site 8, 3 neighbours at 2.31–2.61 Å and the next at 2.79, +2.4 µB)\n    -0.31 eV, counted as 2.0 sites/nm² (in place of one Ti, 0.1 Å from site 1, 3 neighbours at 2.25–2.58 Å and the next at 2.82, +2.1 µB)\n    -0.31 eV, counted as 4.1 sites/nm² (in place of one Ti, 0.1 Å from site 2, 3 neighbours at 2.27–2.57 Å and the next at 2.76, +2.2 µB)\n    +0.16 eV, counted as 2.0 sites/nm² (interstitial, 8 neighbours at 2.42–2.85 Å and the next at 3.10, +2.1 µB)\n  (10-11) twin, clean 0.12 J/m² at 0 K:\n    +0.03 eV, counted as 6.4 sites/nm² (in place of one Ti, 0.1 Å from site 5, with like sites only 2.82 Å apart, 12 neighbours at 2.74–3.04 Å and the next at 3.99, +3.2 µB)\n    +0.08 eV, counted as 6.4 sites/nm² (in place of one Ti, 0.6 Å from site 2, with like sites only 2.94 Å apart, 8 neighbours at 2.56–2.63 Å and the next at 3.25)\n    +0.20 eV, counted as 6.4 sites/nm² (in place of one Ti, 0.4 Å from site 3, with like sites only 2.87 Å apart, 14 neighbours at 2.67–3.57 Å and the next at 4.43, +3.0 µB)\n  Σ7(0001) twist, clean 0.39 J/m² at 0 K:\n    -0.22 eV, counted as 3.8 sites/nm² (in place of one Ti, 0.1 Å from site 3, with like sites only 2.95 Å apart, 12 neighbours at 2.66–3.23 Å and the next at 3.81, +3.1 µB)\n    -0.21 eV, counted as 7.7 sites/nm² (in place of one Ti, 0.1 Å from site 3, with like sites only 2.95 Å apart, 12 neighbours at 2.65–3.24 Å and the next at 3.81, +3.1 µB)\n    -0.21 eV, counted as 11.5 sites/nm² (in place of one Ti, 0.1 Å from site 2, with like sites only 2.93 Å apart, 12 neighbours at 2.65–3.23 Å and the next at 3.82, +3.1 µB), with an unstable mode in the potential\n    +0.74 eV, counted as 3.8 sites/nm² (interstitial, 6 neighbours at 2.34–2.38 Å and the next at 3.41)\nTo the three boundaries together, at 450 K and a quarter of a monolayer, the free energy of segregation is -0.10 eV. It would be -0.23 without the vibrations and thermal expansion, which are the learned potential's, on the structures that it relaxed.", "cells": [{"cell": "clean grain", "k_mesh": [3, 3, 3], "energy_eV": -240419.26474388866, "stress_GPa": [[-0.0889, -0.0, -0.0], [-0.0, -0.0889, -0.0], [-0.0, -0.0, -0.0862]], "total_site_moment_bohr_magnetons": 0.0, "start_made_by": "the ideal lattice", "start_angstrom": {"symbols": ["Ti", "Ti", "Ti", "Ti", "Ti", "Ti", "Ti", "Ti", "Ti", "Ti", "Ti", "Ti", "Ti", "Ti", "Ti", "Ti", "Ti", "Ti", "Ti", "Ti", "Ti", "Ti", "Ti", "Ti", "Ti", "Ti", "Ti", "Ti", "Ti", "Ti", "Ti", "Ti", "Ti", "Ti", "Ti", "Ti", "Ti", "Ti", "Ti", "Ti", "Ti", "Ti", "Ti", "Ti", "Ti", "Ti", "Ti", "Ti", "Ti", "Ti", "Ti", "Ti", "Ti", "Ti", "Ti", "Ti", "Ti", "Ti", "Ti", "Ti", "Ti", "Ti", "Ti", "Ti", "Ti", "Ti", "Ti", "Ti", "Ti", "Ti", "Ti", "Ti", "Ti", "Ti", "Ti", "Ti", "Ti", "Ti", "Ti", "Ti", "Ti", "Ti", "Ti", "Ti", "Ti", "Ti", "Ti", "Ti", "Ti", "Ti", "Ti", "Ti", "Ti", "Ti", "Ti", "Ti"], "cell": [[11.7404, 0.0, 0.0], [-5.8702, 10.167485, 0.0], [0.0, 0.0, 13.9107]], "positions": [[0.0, 0.0, 0.0], [0.0, 1.694581, 2.31845], [0.0, 0.0, 4.6369], [0.0, 1.694581, 6.95535], [0.0, 0.0, 9.2738], [0.0, 1.694581, 11.59225], [-1.46755, 2.541871, 0.0], [-1.46755, 4.236452, 2.31845], [-1.46755, 2.541871, 4.6369], [-1.46755, 4.236452, 6.95535], [-1.46755, 2.541871, 9.2738], [-1.46755, 4.236452, 11.59225], [-2.9351, 5.083742, 0.0], [-2.9351, 6.778323, 2.31845], [-2.9351, 5.083742, 4.6369], [-2.9351, 6.778323, 6.95535], [-2.9351, 5.083742, 9.2738], [-2.9351, 6.778323, 11.59225], [-4.40265, 7.625613, 0.0], [-4.40265, 9.320194, 2.31845], [-4.40265, 7.625613, 4.6369], [-4.40265, 9.320194, 6.95535], [-4.40265, 7.625613, 9.2738], [-4.40265, 9.320194, 11.59225], [2.9351, 0.0, 0.0], [2.9351, 1.694581, 2.31845], [2.9351, 0.0, 4.6369], [2.9351, 1.694581, 6.95535], [2.9351, 0.0, 9.2738], [2.9351, 1.694581, 11.59225], [1.46755, 2.541871, 0.0], [1.46755, 4.236452, 2.31845], [1.46755, 2.541871, 4.6369], [1.46755, 4.236452, 6.95535], [1.46755, 2.541871, 9.2738], [1.46755, 4.236452, 11.59225], [0.0, 5.083742, 0.0], [0.0, 6.778323, 2.31845], [0.0, 5.083742, 4.6369], [0.0, 6.778323, 6.95535], [0.0, 5.083742, 9.2738], [0.0, 6.778323, 11.59225], [-1.46755, 7.625613, 0.0], [-1.46755, 9.320194, 2.31845], [-1.46755, 7.625613, 4.6369], [-1.46755, 9.320194, 6.95535], [-1.46755, 7.625613, 9.2738], [-1.46755, 9.320194, 11.59225], [5.8702, 0.0, 0.0], [5.8702, 1.694581, 2.31845], [5.8702, 0.0, 4.6369], [5.8702, 1.694581, 6.95535], [5.8702, 0.0, 9.2738], [5.8702, 1.694581, 11.59225], [4.40265, 2.541871, 0.0], [4.40265, 4.236452, 2.31845], [4.40265, 2.541871, 4.6369], [4.40265, 4.236452, 6.95535], [4.40265, 2.541871, 9.2738], [4.40265, 4.236452, 11.59225], [2.9351, 5.083742, 0.0], [2.9351, 6.778323, 2.31845], [2.9351, 5.083742, 4.6369], [2.9351, 6.778323, 6.95535], [2.9351, 5.083742, 9.2738], [2.9351, 6.778323, 11.59225], [1.46755, 7.625613, 0.0], [1.46755, 9.320194, 2.31845], [1.46755, 7.625613, 4.6369], [1.46755, 9.320194, 6.95535], [1.46755, 7.625613, 9.2738], [1.46755, 9.320194, 11.59225], [8.8053, 0.0, 0.0], [8.8053, 1.694581, 2.31845], [8.8053, 0.0, 4.6369], [8.8053, 1.694581, 6.95535], [8.8053, 0.0, 9.2738], [8.8053, 1.694581, 11.59225], [7.33775, 2.541871, 0.0], [7.33775, 4.236452, 2.31845], [7.33775, 2.541871, 4.6369], [7.33775, 4.236452, 6.95535], [7.33775, 2.541871, 9.2738], [7.33775, 4.236452, 11.59225], [5.8702, 5.083742, 0.0], [5.8702, 6.778323, 2.31845], [5.8702, 5.083742, 4.6369], [5.8702, 6.778323, 6.95535], [5.8702, 5.083742, 9.2738], [5.8702, 6.778323, 11.59225], [4.40265, 7.625613, 0.0], [4.40265, 9.320194, 2.31845], [4.40265, 7.625613, 4.6369], [4.40265, 9.320194, 6.95535], [4.40265, 7.625613, 9.2738], [4.40265, 9.320194, 11.59225]]}, "relaxed_by_dft_angstrom": {"symbols": ["Ti", "Ti", "Ti", "Ti", "Ti", "Ti", "Ti", "Ti", "Ti", "Ti", "Ti", "Ti", "Ti", "Ti", "Ti", "Ti", "Ti", "Ti", "Ti", "Ti", "Ti", "Ti", "Ti", "Ti", "Ti", "Ti", "Ti", "Ti", "Ti", "Ti", "Ti", "Ti", "Ti", "Ti", "Ti", "Ti", "Ti", "Ti", "Ti", "Ti", "Ti", "Ti", "Ti", "Ti", "Ti", "Ti", "Ti", "Ti", "Ti", "Ti", "Ti", "Ti", "Ti", "Ti", "Ti", "Ti", "Ti", "Ti", "Ti", "Ti", "Ti", "Ti", "Ti", "Ti", "Ti", "Ti", "Ti", "Ti", "Ti", "Ti", "Ti", "Ti", "Ti", "Ti", "Ti", "Ti", "Ti", "Ti", "Ti", "Ti", "Ti", "Ti", "Ti", "Ti", "Ti", "Ti", "Ti", "Ti", "Ti", "Ti", "Ti", "Ti", "Ti", "Ti", "Ti", "Ti"], "cell": [[11.7404, 0.0, 0.0], [-5.8702, 10.167485, 0.0], [0.0, 0.0, 13.9107]], "positions": [[-0.0, -0.0, -0.0], [0.0, 1.694581, 2.31845], [-0.0, -0.0, 4.6369], [0.0, 1.694581, 6.95535], [-0.0, -0.0, 9.2738], [0.0, 1.694581, 11.59225], [-1.46755, 2.541871, -0.0], [-1.46755, 4.236452, 2.31845], [-1.46755, 2.541871, 4.6369], [-1.46755, 4.236452, 6.95535], [-1.46755, 2.541871, 9.2738], [-1.46755, 4.236452, 11.59225], [-2.9351, 5.083742, -0.0], [-2.9351, 6.778323, 2.31845], [-2.9351, 5.083742, 4.6369], [-2.9351, 6.778323, 6.95535], [-2.9351, 5.083742, 9.2738], [-2.9351, 6.778323, 11.59225], [-4.40265, 7.625613, -0.0], [-4.40265, 9.320194, 2.31845], [-4.40265, 7.625613, 4.6369], [-4.40265, 9.320194, 6.95535], [-4.40265, 7.625613, 9.2738], [-4.40265, 9.320194, 11.59225], [2.9351, -0.0, -0.0], [2.9351, 1.694581, 2.31845], [2.9351, -0.0, 4.6369], [2.9351, 1.694581, 6.95535], [2.9351, -0.0, 9.2738], [2.9351, 1.694581, 11.59225], [1.46755, 2.541871, -0.0], [1.46755, 4.236452, 2.31845], [1.46755, 2.541871, 4.6369], [1.46755, 4.236452, 6.95535], [1.46755, 2.541871, 9.2738], [1.46755, 4.236452, 11.59225], [-0.0, 5.083742, -0.0], [-0.0, 6.778323, 2.31845], [-0.0, 5.083742, 4.6369], [-0.0, 6.778323, 6.95535], [-0.0, 5.083742, 9.2738], [-0.0, 6.778323, 11.59225], [-1.46755, 7.625613, -0.0], [-1.46755, 9.320194, 2.31845], [-1.46755, 7.625613, 4.6369], [-1.46755, 9.320194, 6.95535], [-1.46755, 7.625613, 9.2738], [-1.46755, 9.320194, 11.59225], [5.8702, -0.0, -0.0], [5.8702, 1.694581, 2.31845], [5.8702, -0.0, 4.6369], [5.8702, 1.694581, 6.95535], [5.8702, -0.0, 9.2738], [5.8702, 1.694581, 11.59225], [4.40265, 2.541871, -0.0], [4.40265, 4.236452, 2.31845], [4.40265, 2.541871, 4.6369], [4.40265, 4.236452, 6.95535], [4.40265, 2.541871, 9.2738], [4.40265, 4.236452, 11.59225], [2.9351, 5.083742, -0.0], [2.9351, 6.778323, 2.31845], [2.9351, 5.083742, 4.6369], [2.9351, 6.778323, 6.95535], [2.9351, 5.083742, 9.2738], [2.9351, 6.778323, 11.59225], [1.46755, 7.625613, -0.0], [1.46755, 9.320194, 2.31845], [1.46755, 7.625613, 4.6369], [1.46755, 9.320194, 6.95535], [1.46755, 7.625613, 9.2738], [1.46755, 9.320194, 11.59225], [8.8053, -0.0, -0.0], [8.8053, 1.694581, 2.31845], [8.8053, -0.0, 4.6369], [8.8053, 1.694581, 6.95535], [8.8053, -0.0, 9.2738], [8.8053, 1.694581, 11.59225], [7.33775, 2.541871, -0.0], [7.33775, 4.236452, 2.31845], [7.33775, 2.541871, 4.6369], [7.33775, 4.236452, 6.95535], [7.33775, 2.541871, 9.2738], [7.33775, 4.236452, 11.59225], [5.8702, 5.083742, -0.0], [5.8702, 6.778323, 2.31845], [5.8702, 5.083742, 4.6369], [5.8702, 6.778323, 6.95535], [5.8702, 5.083742, 9.2738], [5.8702, 6.778323, 11.59225], [4.40265, 7.625613, -0.0], [4.40265, 9.320194, 2.31845], [4.40265, 7.625613, 4.6369], [4.40265, 9.320194, 6.95535], [4.40265, 7.625613, 9.2738], [4.40265, 9.320194, 11.59225]]}}, {"cell": "grain with one Cr", "site": "in place of one Ti, 12 neighbours at 2.83–2.95 Å and the next at 4.11, +3.2 µB", "energy_from_the_grain_eV": 0.0, "dft_version": "0.2.0", "k_mesh": [3, 3, 3], "energy_eV": -241297.00079330814, "stress_GPa": [[0.0844, 0.0126, -0.0], [0.0126, 0.0042, -0.0], [-0.0, -0.0, 0.0718]], "total_site_moment_bohr_magnetons": 2.68, "start_made_by": "relaxation in the learned potential PET-MAD", "start_angstrom": {"symbols": ["Cr", "Ti", "Ti", "Ti", "Ti", "Ti", "Ti", "Ti", "Ti", "Ti", "Ti", "Ti", "Ti", "Ti", "Ti", "Ti", "Ti", "Ti", "Ti", "Ti", "Ti", "Ti", "Ti", "Ti", "Ti", "Ti", "Ti", "Ti", "Ti", "Ti", "Ti", "Ti", "Ti", "Ti", "Ti", "Ti", "Ti", "Ti", "Ti", "Ti", "Ti", "Ti", "Ti", "Ti", "Ti", "Ti", "Ti", "Ti", "Ti", "Ti", "Ti", "Ti", "Ti", "Ti", "Ti", "Ti", "Ti", "Ti", "Ti", "Ti", "Ti", "Ti", "Ti", "Ti", "Ti", "Ti", "Ti", "Ti", "Ti", "Ti", "Ti", "Ti", "Ti", "Ti", "Ti", "Ti", "Ti", "Ti", "Ti", "Ti", "Ti", "Ti", "Ti", "Ti", "Ti", "Ti", "Ti", "Ti", "Ti", "Ti", "Ti", "Ti", "Ti", "Ti", "Ti", "Ti"], "cell": [[11.7404, 0.0, 0.0], [-5.8702, 10.167485, 0.0], [0.0, 0.0, 13.9107]], "positions": [[0.033804, -0.081098, 0.004883], [-0.007064, 1.646836, 2.288997], [0.002053, 0.001584, 4.640614], [-0.003397, 1.708647, 6.960233], [0.002053, 0.001584, 9.279852], [-0.007064, 1.646836, 11.631469], [-1.451045, 2.466376, 0.004883], [-1.462409, 4.226517, 2.313867], [-1.460328, 2.541351, 4.633969], [-1.472863, 4.240794, 6.960233], [-1.460328, 2.541351, 9.286496], [-1.462409, 4.226517, 11.606599], [-2.927802, 5.073999, 0.004883], [-2.934638, 6.792951, 2.316462], [-2.929763, 5.086425, 4.634419], [-2.938533, 6.783823, 6.960233], [-2.929763, 5.086425, 9.286047], [-2.934638, 6.792951, 11.604004], [-4.42052, 7.659433, 0.004883], [-4.443079, 9.36017, 2.282838], [-4.394017, 7.634813, 4.633706], [-4.396869, 9.325163, 6.960233], [-4.394017, 7.634813, 9.28676], [-4.443079, 9.36017, 11.637628], [2.897608, 0.008214, 0.004883], [2.950529, 1.707411, 2.326899], [2.93777, -0.002669, 4.635043], [2.927607, 1.697879, 6.960233], [2.93777, -0.002669, 9.285423], [2.950529, 1.707411, 11.593567], [1.454318, 2.467263, 0.004883], [1.462246, 4.225201, 2.313424], [1.460601, 2.540022, 4.633319], [1.470646, 4.239153, 6.960233], [1.460601, 2.540022, 9.287147], [1.462246, 4.225201, 11.607042], [0.004204, 5.061375, 0.004883], [0.003943, 6.774301, 2.315539], [0.001727, 5.084491, 4.63985], [0.000559, 6.780792, 6.960233], [0.001727, 5.084491, 9.280616], [0.003943, 6.774301, 11.604927], [-1.459553, 7.622137, 0.004883], [-1.474887, 9.318785, 2.316278], [-1.459794, 7.626702, 4.641113], [-1.467095, 9.328818, 6.960233], [-1.459794, 7.626702, 9.279353], [-1.474887, 9.318785, 11.604188], [5.877461, 0.008087, 0.004883], [5.864699, 1.704386, 2.322374], [5.872555, 0.005395, 4.634582], [5.8669, 1.700929, 6.960233], [5.872555, 0.005395, 9.285884], [5.864699, 1.704386, 11.598092], [4.393232, 2.543756, 0.004883], [4.406569, 4.248241, 2.323928], [4.401376, 2.549646, 4.645329], [4.401237, 4.247121, 6.960233], [4.401376, 2.549646, 9.275137], [4.406569, 4.248241, 11.596537], [2.936199, 5.078844, 0.004883], [2.940202, 6.794829, 2.314476], [2.931518, 5.088537, 4.634157], [2.938117, 6.783692, 6.960233], [2.931518, 5.088537, 9.286309], [2.940202, 6.794829, 11.60599], [1.477417, 7.628147, 0.004883], [1.476639, 9.322049, 2.315544], [1.466946, 7.628308, 4.640431], [1.464069, 9.329025, 6.960233], [1.466946, 7.628308, 9.280035], [1.476639, 9.322049, 11.604922], [8.862469, 0.017232, 0.004883], [8.7783, 1.714115, 2.329335], [8.806898, 0.000254, 4.63525], [8.805482, 1.700484, 6.960233], [8.806898, 0.000254, 9.285216], [8.7783, 1.714115, 11.591131], [7.346705, 2.544098, 0.004883], [7.329841, 4.252861, 2.322918], [7.335126, 2.551868, 4.645915], [7.335391, 4.24889, 6.960233], [7.335126, 2.551868, 9.274551], [7.329841, 4.252861, 11.597547], [5.870386, 5.101798, 0.004883], [5.870294, 6.785438, 2.32382], [5.87017, 5.097509, 4.643978], [5.868952, 6.799599, 6.960233], [5.87017, 5.097509, 9.276488], [5.870294, 6.785438, 11.596646], [4.445371, 7.6737, 0.004883], [4.438009, 9.367703, 2.284928], [4.400522, 7.638219, 4.632921], [4.392291, 9.326742, 6.960233], [4.400522, 7.638219, 9.287545], [4.438009, 9.367703, 11.635538]]}, "relaxed_by_dft_angstrom": {"symbols": ["Cr", "Ti", "Ti", "Ti", "Ti", "Ti", "Ti", "Ti", "Ti", "Ti", "Ti", "Ti", "Ti", "Ti", "Ti", "Ti", "Ti", "Ti", "Ti", "Ti", "Ti", "Ti", "Ti", "Ti", "Ti", "Ti", "Ti", "Ti", "Ti", "Ti", "Ti", "Ti", "Ti", "Ti", "Ti", "Ti", "Ti", "Ti", "Ti", "Ti", "Ti", "Ti", "Ti", "Ti", "Ti", "Ti", "Ti", "Ti", "Ti", "Ti", "Ti", "Ti", "Ti", "Ti", "Ti", "Ti", "Ti", "Ti", "Ti", "Ti", "Ti", "Ti", "Ti", "Ti", "Ti", "Ti", "Ti", "Ti", "Ti", "Ti", "Ti", "Ti", "Ti", "Ti", "Ti", "Ti", "Ti", "Ti", "Ti", "Ti", "Ti", "Ti", "Ti", "Ti", "Ti", "Ti", "Ti", "Ti", "Ti", "Ti", "Ti", "Ti", "Ti", "Ti", "Ti", "Ti"], "cell": [[11.7404, 0.0, 0.0], [-5.8702, 10.167485, 0.0], [0.0, 0.0, 13.9107]], "positions": [[0.019116, 0.014857, 0.004883], [-0.00016, 1.671657, 2.296313], [0.001725, 0.002707, 4.613143], [0.000927, 1.694759, 6.960233], [0.001725, 0.002707, 9.307323], [-0.00016, 1.671657, 11.624153], [-1.489611, 2.534999, 0.004883], [-1.462327, 4.236693, 2.320545], [-1.457534, 2.545048, 4.638162], [-1.466408, 4.239901, 6.960233], [-1.457534, 2.545048, 9.282304], [-1.462327, 4.236693, 11.599921], [-2.935119, 5.086856, 0.004883], [-2.934716, 6.783471, 2.319649], [-2.935894, 5.085517, 4.636871], [-2.933185, 6.782142, 6.960233], [-2.935894, 5.085517, 9.283594], [-2.934716, 6.783471, 11.600817], [-4.437343, 7.622313, 0.004883], [-4.416546, 9.323769, 2.308308], [-4.398904, 7.633583, 4.639518], [-4.403342, 9.324878, 6.960233], [-4.398904, 7.633583, 9.280948], [-4.416546, 9.323769, 11.612158], [2.913677, 0.035568, 0.004883], [2.950985, 1.707233, 2.339547], [2.931811, -0.001566, 4.638822], [2.931496, 1.697423, 6.960233], [2.931811, -0.001566, 9.281644], [2.950985, 1.707233, 11.580919], [1.493444, 2.541357, 0.004883], [1.462573, 4.238741, 2.32091], [1.459619, 2.545757, 4.637925], [1.467169, 4.240318, 6.960233], [1.459619, 2.545757, 9.282541], [1.462573, 4.238741, 11.599556], [0.000147, 5.078967, 0.004883], [0.00019, 6.786855, 2.310296], [0.000117, 5.096467, 4.638827], [0.000411, 6.783403, 6.960233], [0.000117, 5.096467, 9.281639], [0.00019, 6.786855, 11.61017], [-1.484379, 7.642361, 0.004883], [-1.469928, 9.326912, 2.319077], [-1.462777, 7.628234, 4.638369], [-1.46603, 9.325051, 6.960233], [-1.462777, 7.628234, 9.282097], [-1.469928, 9.326912, 11.601389], [5.873127, 0.006147, 0.004883], [5.86928, 1.704316, 2.324143], [5.871641, 0.006864, 4.636589], [5.870074, 1.697937, 6.960233], [5.871641, 0.006864, 9.283877], [5.86928, 1.704316, 11.596323], [4.405092, 2.541446, 0.004883], [4.402578, 4.236448, 2.323097], [4.403772, 2.54695, 4.647945], [4.399597, 4.243432, 6.960233], [4.403772, 2.54695, 9.272521], [4.402578, 4.236448, 11.597369], [2.936217, 5.090209, 0.004883], [2.935747, 6.786658, 2.319882], [2.936743, 5.087301, 4.63704], [2.934341, 6.783618, 6.960233], [2.936743, 5.087301, 9.283426], [2.935747, 6.786658, 11.600584], [1.485208, 7.642811, 0.004883], [1.473914, 9.327892, 2.318888], [1.462726, 7.628383, 4.638329], [1.467963, 9.3257, 6.960233], [1.462726, 7.628383, 9.282137], [1.473914, 9.327892, 11.601577], [8.833349, 0.035666, 0.004883], [8.789302, 1.707521, 2.340427], [8.81171, -0.002565, 4.638632], [8.809488, 1.697599, 6.960233], [8.81171, -0.002565, 9.281834], [8.789302, 1.707521, 11.580039], [7.33906, 2.539851, 0.004883], [7.336306, 4.235627, 2.323019], [7.337579, 2.546216, 4.648576], [7.340522, 4.243235, 6.960233], [7.337579, 2.546216, 9.271889], [7.336306, 4.235627, 11.597447], [5.87186, 5.081879, 0.004883], [5.870878, 6.75215, 2.341923], [5.870417, 5.081926, 4.648188], [5.870389, 6.786294, 6.960233], [5.870417, 5.081926, 9.272278], [5.870878, 6.75215, 11.578543], [4.436734, 7.618642, 0.004883], [4.422978, 9.327379, 2.306849], [4.400166, 7.634818, 4.639184], [4.405923, 9.325868, 6.960233], [4.400166, 7.634818, 9.281282], [4.422978, 9.327379, 11.613617]]}}, {"cell": "clean Σ13(31-40) tilt boundary", "k_mesh": [4, 3, 2], "energy_eV": -280478.9120762817, "stress_GPa": [[-3.136, -0.0759, -0.1435], [-0.0759, -0.3206, -0.0244], [-0.1435, -0.0244, -0.8672]], "total_site_moment_bohr_magnetons": 0.0, "start_made_by": "relaxation in the learned potential PET-MAD", "start_angstrom": {"symbols": ["Ti", "Ti", "Ti", "Ti", "Ti", "Ti", "Ti", "Ti", "Ti", "Ti", "Ti", "Ti", "Ti", "Ti", "Ti", "Ti", "Ti", "Ti", "Ti", "Ti", "Ti", "Ti", "Ti", "Ti", "Ti", "Ti", "Ti", "Ti", "Ti", "Ti", "Ti", "Ti", "Ti", "Ti", "Ti", "Ti", "Ti", "Ti", "Ti", "Ti", "Ti", "Ti", "Ti", "Ti", "Ti", "Ti", "Ti", "Ti", "Ti", "Ti", "Ti", "Ti", "Ti", "Ti", "Ti", "Ti", "Ti", "Ti", "Ti", "Ti", "Ti", "Ti", "Ti", "Ti", "Ti", "Ti", "Ti", "Ti", "Ti", "Ti", "Ti", "Ti", "Ti", "Ti", "Ti", "Ti", "Ti", "Ti", "Ti", "Ti", "Ti", "Ti", "Ti", "Ti", "Ti", "Ti", "Ti", "Ti", "Ti", "Ti", "Ti", "Ti", "Ti", "Ti", "Ti", "Ti", "Ti", "Ti", "Ti", "Ti", "Ti", "Ti", "Ti", "Ti", "Ti", "Ti", "Ti", "Ti", "Ti", "Ti", "Ti", "Ti"], "cell": [[9.2738, 0.0, 0.0], [0.0, 10.582654, 0.0], [2.086605, -4.938572, 19.524311]], "positions": [[8.28454, 0.054344, 15.128377], [10.50137, 6.194177, 14.885966], [7.538523, 2.852863, 15.818952], [10.363365, -1.494287, 15.483573], [8.005874, 5.680644, 16.382661], [10.213457, 1.228113, 16.4364], [7.984972, -2.030272, 17.153544], [10.044853, 4.093215, 16.814181], [7.900077, 0.761094, 18.014877], [10.309619, -3.689929, 17.655989], [7.80404, 3.67524, 18.53224], [10.24223, -0.876169, 18.376243], [7.956606, -4.107916, 19.294708], [10.191912, 2.090138, 19.084585], [1.199149, 3.616692, 0.462917], [3.434455, 9.814746, 0.252795], [1.148831, 6.582999, 1.17126], [3.587021, 2.03159, 1.015263], [1.081442, 9.396759, 1.891513], [3.490984, 4.945736, 1.532626], [1.346208, 1.613615, 2.733321], [3.40609, 7.737102, 2.393959], [1.177604, 4.478717, 3.111103], [3.385187, 0.026186, 3.164842], [1.027696, 7.201117, 4.06393], [3.852539, 2.853967, 3.72855], [0.889691, -0.487348, 4.661536], [3.106521, 5.652486, 4.419126], [9.22433, 2.667513, 14.161333], [3.19349, -2.632634, 14.402546], [8.777668, 5.357126, 13.477312], [1.925109, 0.89383, 13.749151], [9.54044, -2.452385, 12.815077], [2.073404, 3.833525, 13.125368], [9.078475, 0.382243, 12.218897], [2.203842, 6.518549, 12.106542], [9.113709, 3.333952, 11.418415], [2.378839, -1.214925, 11.834881], [9.151986, 6.068601, 10.530876], [2.144233, 1.670867, 11.042547], [9.231581, -1.655996, 10.125378], [2.240914, 4.457767, 10.149531], [9.150147, 1.249063, 9.397972], [2.15948, 7.362826, 9.422124], [9.246828, 4.035963, 8.504955], [2.239075, -0.361771, 9.016626], [9.012222, 6.921755, 7.712621], [2.277352, 2.372878, 8.129088], [9.187219, -0.811719, 7.44096], [2.312587, 5.324586, 7.328606], [9.317657, 1.873305, 6.422135], [1.850622, 8.159215, 6.732426], [9.465952, 4.813, 5.798351], [2.613393, 0.349703, 6.07019], [8.197571, 8.339464, 5.144956], [2.166732, 3.039317, 5.38617], [3.64764, 0.054344, 15.128377], [5.86447, 6.194177, 14.885966], [2.901623, 2.852863, 15.818952], [5.726465, -1.494287, 15.483573], [3.368974, 5.680644, 16.382661], [5.576557, 1.228113, 16.4364], [3.348072, -2.030272, 17.153544], [5.407953, 4.093215, 16.814181], [3.263177, 0.761094, 18.014877], [5.672719, -3.689929, 17.655989], [3.16714, 3.67524, 18.53224], [5.60533, -0.876169, 18.376243], [3.319706, -4.107916, 19.294708], [5.555012, 2.090138, 19.084585], [5.836049, 3.616692, 0.462917], [8.071355, 9.814746, 0.252795], [5.785731, 6.582999, 1.17126], [8.223921, 2.03159, 1.015263], [5.718342, 9.396759, 1.891513], [8.127884, 4.945736, 1.532626], [5.983108, 1.613615, 2.733321], [8.04299, 7.737102, 2.393959], [5.814504, 4.478717, 3.111103], [8.022087, 0.026186, 3.164842], [5.664596, 7.201117, 4.06393], [8.489439, 2.853967, 3.72855], [5.526591, -0.487348, 4.661536], [7.743421, 5.652486, 4.419126], [4.58743, 2.667513, 14.161333], [7.83039, -2.632634, 14.402546], [4.140768, 5.357126, 13.477312], [6.562009, 0.89383, 13.749151], [4.90354, -2.452385, 12.815077], [6.710304, 3.833525, 13.125368], [4.441575, 0.382243, 12.218897], [6.840742, 6.518549, 12.106542], [4.476809, 3.333952, 11.418415], [7.015739, -1.214925, 11.834881], [4.515086, 6.068601, 10.530876], [6.781133, 1.670867, 11.042547], [4.594681, -1.655996, 10.125378], [6.877814, 4.457767, 10.149531], [4.513247, 1.249063, 9.397972], [6.79638, 7.362826, 9.422124], [4.609928, 4.035963, 8.504955], [6.875975, -0.361771, 9.016626], [4.375322, 6.921755, 7.712621], [6.914252, 2.372878, 8.129088], [4.550319, -0.811719, 7.44096], [6.949487, 5.324586, 7.328606], [4.680757, 1.873305, 6.422135], [6.487522, 8.159215, 6.732426], [4.829052, 4.813, 5.798351], [7.250293, 0.349703, 6.07019], [3.560671, 8.339464, 5.144956], [6.803632, 3.039317, 5.38617]]}, "relaxed_by_dft_angstrom": {"symbols": ["Ti", "Ti", "Ti", "Ti", "Ti", "Ti", "Ti", "Ti", "Ti", "Ti", "Ti", "Ti", "Ti", "Ti", "Ti", "Ti", "Ti", "Ti", "Ti", "Ti", "Ti", "Ti", "Ti", "Ti", "Ti", "Ti", "Ti", "Ti", "Ti", "Ti", "Ti", "Ti", "Ti", "Ti", "Ti", "Ti", "Ti", "Ti", "Ti", "Ti", "Ti", "Ti", "Ti", "Ti", "Ti", "Ti", "Ti", "Ti", "Ti", "Ti", "Ti", "Ti", "Ti", "Ti", "Ti", "Ti", "Ti", "Ti", "Ti", "Ti", "Ti", "Ti", "Ti", "Ti", "Ti", "Ti", "Ti", "Ti", "Ti", "Ti", "Ti", "Ti", "Ti", "Ti", "Ti", "Ti", "Ti", "Ti", "Ti", "Ti", "Ti", "Ti", "Ti", "Ti", "Ti", "Ti", "Ti", "Ti", "Ti", "Ti", "Ti", "Ti", "Ti", "Ti", "Ti", "Ti", "Ti", "Ti", "Ti", "Ti", "Ti", "Ti", "Ti", "Ti", "Ti", "Ti", "Ti", "Ti", "Ti", "Ti", "Ti", "Ti"], "cell": [[9.2738, 0.0, 0.0], [0.0, 10.582654, 0.0], [2.086605, -4.938572, 19.524311]], "positions": [[8.266245, -0.003844, 15.125327], [10.488684, 6.119645, 14.911225], [7.601742, 2.863128, 15.837667], [10.343627, -1.551484, 15.533203], [7.991599, 5.681297, 16.443662], [10.244124, 1.194685, 16.413109], [7.950306, -2.040427, 17.19225], [10.093816, 4.073308, 16.882448], [7.910004, 0.767075, 17.980974], [10.285554, -3.683872, 17.661337], [7.833141, 3.657098, 18.557568], [10.222191, -0.878294, 18.394464], [7.947344, -4.088056, 19.29952], [10.214422, 2.043683, 19.083473], [1.176639, 3.663147, 0.464029], [3.443718, 9.794886, 0.247982], [1.16887, 6.585124, 1.153038], [3.55792, 2.049732, 0.989935], [1.105507, 9.390702, 1.886165], [3.481057, 4.939755, 1.566528], [1.297245, 1.633522, 2.665054], [3.440755, 7.747257, 2.355253], [1.146937, 4.512145, 3.134393], [3.399462, 0.025533, 3.103841], [1.047434, 7.258314, 4.0143], [3.789319, 2.843702, 3.709835], [0.902377, -0.412815, 4.636277], [3.124816, 5.710673, 4.422176], [9.23041, 2.62554, 14.116963], [3.206888, -2.692462, 14.452464], [8.82481, 5.311663, 13.444288], [1.936064, 0.812288, 13.72427], [9.512648, -2.419723, 12.813399], [2.11737, 3.764682, 13.100728], [9.10428, 0.410212, 12.159538], [2.169004, 6.491472, 12.125931], [9.143169, 3.333716, 11.389454], [2.366476, -1.235673, 11.780823], [9.128286, 6.096689, 10.534258], [2.159727, 1.670412, 11.020416], [9.245279, -1.649528, 10.119512], [2.241889, 4.450624, 10.15898], [9.149172, 1.256206, 9.388523], [2.145783, 7.356358, 9.427991], [9.231334, 4.036418, 8.527087], [2.262776, -0.389859, 9.013244], [9.024585, 6.942502, 7.76668], [2.247892, 2.373114, 8.158049], [9.222057, -0.784643, 7.421572], [2.286781, 5.296618, 7.387965], [9.273691, 1.942148, 6.446775], [1.878413, 8.126553, 6.734103], [9.454997, 4.894541, 5.823233], [2.566251, 0.395167, 6.103214], [8.184173, 8.399292, 5.095038], [2.160651, 3.08129, 5.43054], [3.629345, -0.003844, 15.125327], [5.851784, 6.119645, 14.911225], [2.964842, 2.863128, 15.837667], [5.706727, -1.551484, 15.533203], [3.354699, 5.681297, 16.443662], [5.607224, 1.194685, 16.413109], [3.313406, -2.040427, 17.19225], [5.456916, 4.073308, 16.882448], [3.273104, 0.767075, 17.980974], [5.648654, -3.683872, 17.661337], [3.196241, 3.657098, 18.557568], [5.585291, -0.878294, 18.394464], [3.310444, -4.088056, 19.29952], [5.577522, 2.043683, 19.083473], [5.813539, 3.663147, 0.464029], [8.080618, 9.794886, 0.247982], [5.80577, 6.585124, 1.153038], [8.19482, 2.049732, 0.989935], [5.742407, 9.390702, 1.886165], [8.117957, 4.939755, 1.566528], [5.934145, 1.633522, 2.665054], [8.077655, 7.747257, 2.355253], [5.783837, 4.512145, 3.134393], [8.036362, 0.025533, 3.103841], [5.684334, 7.258314, 4.0143], [8.426219, 2.843702, 3.709835], [5.539277, -0.412815, 4.636277], [7.761716, 5.710673, 4.422176], [4.59351, 2.62554, 14.116963], [7.843788, -2.692462, 14.452464], [4.18791, 5.311663, 13.444288], [6.572964, 0.812288, 13.72427], [4.875748, -2.419723, 12.813399], [6.75427, 3.764682, 13.100728], [4.46738, 0.410212, 12.159538], [6.805904, 6.491472, 12.125931], [4.506269, 3.333716, 11.389454], [7.003376, -1.235673, 11.780823], [4.491386, 6.096689, 10.534258], [6.796627, 1.670412, 11.020416], [4.608379, -1.649528, 10.119512], [6.878789, 4.450624, 10.15898], [4.512272, 1.256206, 9.388523], [6.782683, 7.356358, 9.427991], [4.594434, 4.036418, 8.527087], [6.899676, -0.389859, 9.013244], [4.387685, 6.942502, 7.76668], [6.884792, 2.373114, 8.158049], [4.585157, -0.784643, 7.421572], [6.923681, 5.296618, 7.387965], [4.636791, 1.942148, 6.446775], [6.515313, 8.126553, 6.734103], [4.818097, 4.894541, 5.823233], [7.203151, 0.395167, 6.103214], [3.547273, 8.399292, 5.095038], [6.797551, 3.08129, 5.43054]]}}, {"cell": "Σ13(31-40) tilt boundary with one Cr", "site": "in place of one Ti, 0.1 Å from site 8, 3 neighbours at 2.31–2.61 Å and the next at 2.79, +2.4 µB", "energy_from_the_grain_eV": -0.34, "dft_version": "0.2.0", "k_mesh": [4, 3, 2], "energy_eV": -281356.9886900025, "stress_GPa": [[-3.0182, -0.0245, -0.1608], [-0.0245, -0.1674, 0.0488], [-0.1608, 0.0488, -0.7424]], "total_site_moment_bohr_magnetons": 1.49, "start_made_by": "relaxation in the learned potential PET-MAD", "start_angstrom": {"symbols": ["Ti", "Ti", "Ti", "Ti", "Ti", "Ti", "Ti", "Ti", "Ti", "Ti", "Ti", "Ti", "Ti", "Ti", "Ti", "Ti", "Ti", "Ti", "Ti", "Ti", "Ti", "Ti", "Ti", "Ti", "Ti", "Ti", "Ti", "Ti", "Ti", "Ti", "Ti", "Ti", "Ti", "Ti", "Ti", "Ti", "Ti", "Ti", "Ti", "Ti", "Ti", "Ti", "Ti", "Ti", "Ti", "Ti", "Ti", "Ti", "Ti", "Ti", "Ti", "Ti", "Ti", "Ti", "Cr", "Ti", "Ti", "Ti", "Ti", "Ti", "Ti", "Ti", "Ti", "Ti", "Ti", "Ti", "Ti", "Ti", "Ti", "Ti", "Ti", "Ti", "Ti", "Ti", "Ti", "Ti", "Ti", "Ti", "Ti", "Ti", "Ti", "Ti", "Ti", "Ti", "Ti", "Ti", "Ti", "Ti", "Ti", "Ti", "Ti", "Ti", "Ti", "Ti", "Ti", "Ti", "Ti", "Ti", "Ti", "Ti", "Ti", "Ti", "Ti", "Ti", "Ti", "Ti", "Ti", "Ti", "Ti", "Ti", "Ti", "Ti"], "cell": [[9.2738, 0.0, 0.0], [0.0, 10.582654, 0.0], [2.086605, -4.938572, 19.524311]], "positions": [[8.273654, 0.009282, 15.134474], [10.491668, 6.124957, 14.909583], [7.601208, 2.876921, 15.832689], [10.34595, -1.541682, 15.546022], [7.990306, 5.702302, 16.444538], [10.242533, 1.208496, 16.435574], [7.949826, -2.016592, 17.203693], [10.091985, 4.086305, 16.892457], [7.900763, 0.79056, 17.998568], [10.278928, -3.670358, 17.66581], [7.819909, 3.674387, 18.545793], [10.214316, -0.856569, 18.423321], [7.939614, -4.062696, 19.29685], [10.205033, 2.066101, 19.123153], [1.164585, 3.68777, 0.489925], [3.4208, 9.815232, 0.232693], [1.140167, 6.604205, 1.195743], [3.537574, 2.051338, 1.007327], [1.083893, 9.406703, 1.873857], [3.473264, 4.964516, 1.578788], [1.272329, 1.625167, 2.705903], [3.404489, 7.750295, 2.372784], [1.151854, 4.511957, 3.154103], [3.366659, 0.039931, 3.122599], [0.993012, 7.263723, 4.087102], [3.78256, 2.848757, 3.713342], [0.782039, -0.496542, 4.666901], [3.132006, 5.71911, 4.432492], [9.233329, 2.630565, 14.123093], [3.210476, -2.680963, 14.454744], [8.825616, 5.317329, 13.443084], [1.937888, 0.813111, 13.732315], [9.52103, -2.416258, 12.814694], [2.119711, 3.762803, 13.099855], [9.10839, 0.407888, 12.168822], [2.185385, 6.496384, 12.121509], [9.151137, 3.325465, 11.392107], [2.36884, -1.22812, 11.772265], [9.14199, 6.090695, 10.524089], [2.169234, 1.661265, 11.020057], [9.26331, -1.658267, 10.118537], [2.256347, 4.44427, 10.168446], [9.164197, 1.234116, 9.393152], [2.170415, 7.343077, 9.424626], [9.251112, 4.013738, 8.539939], [2.282197, -0.399619, 8.989008], [9.051546, 6.925304, 7.747262], [2.256591, 2.3645, 8.159166], [9.211478, -0.820961, 7.401812], [2.318169, 5.287138, 7.40222], [9.269098, 1.933898, 6.460881], [1.910272, 8.115249, 6.744678], [9.470533, 4.884274, 5.837443], [2.560747, 0.384137, 6.101897], [8.329295, 8.290976, 5.218554], [2.164059, 3.078073, 5.438701], [3.638263, 0.008436, 15.133798], [5.855098, 6.124319, 14.903896], [2.965056, 2.874289, 15.838589], [5.708248, -1.544714, 15.545396], [3.354554, 5.700823, 16.448114], [5.604559, 1.206651, 16.429591], [3.305118, -2.018654, 17.20866], [5.451906, 4.084615, 16.884751], [3.265833, 0.785818, 18.004588], [5.64106, -3.663767, 17.662493], [3.181228, 3.669722, 18.559727], [5.576541, -0.869691, 18.410461], [3.295103, -4.069787, 19.303264], [5.563067, 2.0636, 19.108532], [5.80468, 3.688456, 0.480176], [8.057871, 9.7954, 0.269806], [5.801432, 6.621337, 1.175626], [8.184263, 2.069268, 1.007546], [5.682567, 9.422121, 1.84272], [8.106389, 4.973202, 1.61896], [5.922189, 1.651934, 2.669586], [8.048465, 7.834278, 2.4655], [5.780309, 4.528202, 3.154626], [7.999935, 0.012127, 3.069878], [5.673438, 7.289687, 3.982362], [8.414649, 2.84132, 3.724531], [5.527192, -0.395672, 4.603495], [7.752156, 5.775203, 4.472109], [4.595998, 2.629597, 14.119542], [7.846302, -2.679768, 14.45116], [4.188999, 5.31632, 13.442931], [6.575997, 0.812135, 13.728801], [4.882727, -2.417127, 12.812271], [6.756891, 3.763164, 13.094636], [4.472419, 0.409606, 12.166921], [6.819168, 6.497424, 12.118013], [4.514453, 3.331768, 11.387339], [7.005795, -1.232081, 11.765347], [4.513941, 6.09561, 10.51574], [6.804627, 1.658913, 11.015932], [4.619781, -1.653924, 10.108332], [6.893762, 4.438921, 10.158769], [4.522256, 1.239172, 9.387038], [6.811555, 7.366676, 9.399759], [4.610096, 4.025636, 8.529626], [6.912509, -0.404303, 8.98903], [4.434349, 6.950285, 7.752961], [6.891011, 2.348568, 8.152587], [4.636025, -0.787874, 7.392851], [6.940215, 5.250205, 7.425092], [4.639672, 1.930809, 6.442233], [6.645515, 8.106578, 6.601693], [4.842377, 4.902209, 5.82269], [7.258479, 0.364417, 6.052084], [3.559403, 8.403873, 5.094244], [6.799719, 3.075513, 5.431778]]}, "relaxed_by_dft_angstrom": {"symbols": ["Ti", "Ti", "Ti", "Ti", "Ti", "Ti", "Ti", "Ti", "Ti", "Ti", "Ti", "Ti", "Ti", "Ti", "Ti", "Ti", "Ti", "Ti", "Ti", "Ti", "Ti", "Ti", "Ti", "Ti", "Ti", "Ti", "Ti", "Ti", "Ti", "Ti", "Ti", "Ti", "Ti", "Ti", "Ti", "Ti", "Ti", "Ti", "Ti", "Ti", "Ti", "Ti", "Ti", "Ti", "Ti", "Ti", "Ti", "Ti", "Ti", "Ti", "Ti", "Ti", "Ti", "Ti", "Cr", "Ti", "Ti", "Ti", "Ti", "Ti", "Ti", "Ti", "Ti", "Ti", "Ti", "Ti", "Ti", "Ti", "Ti", "Ti", "Ti", "Ti", "Ti", "Ti", "Ti", "Ti", "Ti", "Ti", "Ti", "Ti", "Ti", "Ti", "Ti", "Ti", "Ti", "Ti", "Ti", "Ti", "Ti", "Ti", "Ti", "Ti", "Ti", "Ti", "Ti", "Ti", "Ti", "Ti", "Ti", "Ti", "Ti", "Ti", "Ti", "Ti", "Ti", "Ti", "Ti", "Ti", "Ti", "Ti", "Ti", "Ti"], "cell": [[9.2738, 0.0, 0.0], [0.0, 10.582654, 0.0], [2.086605, -4.938572, 19.524311]], "positions": [[8.263046, -0.003527, 15.1396], [10.492034, 6.117084, 14.909459], [7.606715, 2.865196, 15.840499], [10.34215, -1.554308, 15.531299], [7.990323, 5.688966, 16.442731], [10.245314, 1.193208, 16.426914], [7.952826, -2.026932, 17.196908], [10.09698, 4.076641, 16.887823], [7.907644, 0.78039, 17.996864], [10.281109, -3.678297, 17.664279], [7.832817, 3.669182, 18.550739], [10.2218, -0.867735, 18.409839], [7.944, -4.072728, 19.29633], [10.217825, 2.056197, 19.100743], [1.17533, 3.679097, 0.484534], [3.438774, 9.805067, 0.232916], [1.161769, 6.591699, 1.183352], [3.550224, 2.049329, 0.993321], [1.115395, 9.413318, 1.881704], [3.488312, 4.948522, 1.573785], [1.285098, 1.655352, 2.679001], [3.43149, 7.736434, 2.366138], [1.143172, 4.550028, 3.149663], [3.386864, 0.039519, 3.110404], [1.02377, 7.320949, 4.085741], [3.787714, 2.858101, 3.712219], [0.833099, -0.370947, 4.666383], [3.11212, 5.736178, 4.443525], [9.232598, 2.620026, 14.125864], [3.20877, -2.691362, 14.456962], [8.826731, 5.307793, 13.44624], [1.939328, 0.806174, 13.730386], [9.509211, -2.426895, 12.805499], [2.118097, 3.757696, 13.110927], [9.105159, 0.399028, 12.172019], [2.176957, 6.488355, 12.125686], [9.149575, 3.322549, 11.399433], [2.362984, -1.238542, 11.771789], [9.13039, 6.090296, 10.537705], [2.163145, 1.660551, 11.027967], [9.254182, -1.654533, 10.107815], [2.24951, 4.448419, 10.175777], [9.148314, 1.242094, 9.406051], [2.153128, 7.338812, 9.424521], [9.241992, 4.033298, 8.552191], [2.265239, -0.387088, 8.996239], [9.030513, 6.917742, 7.73968], [2.246277, 2.370207, 8.170717], [9.215013, -0.799573, 7.404215], [2.299717, 5.298225, 7.383435], [9.27009, 1.929056, 6.482568], [1.916472, 8.134245, 6.763772], [9.446785, 4.832632, 5.853106], [2.587863, 0.400247, 6.090367], [8.216124, 8.463418, 5.089238], [2.160157, 3.07506, 5.430693], [3.627324, -0.003118, 15.138402], [5.855707, 6.114226, 14.906192], [2.966125, 2.863371, 15.844145], [5.703618, -1.556925, 15.533055], [3.353359, 5.686776, 16.445908], [5.608191, 1.193072, 16.420383], [3.309893, -2.027734, 17.20085], [5.456171, 4.069454, 16.879665], [3.27409, 0.777943, 17.999719], [5.644358, -3.676467, 17.658435], [3.194517, 3.666797, 18.561919], [5.585083, -0.876297, 18.401623], [3.303035, -4.069971, 19.300284], [5.572367, 2.054805, 19.098845], [5.815663, 3.671286, 0.476398], [8.079688, 9.803432, 0.259218], [5.80786, 6.605711, 1.15269], [8.190032, 2.055875, 0.99971], [5.716068, 9.408166, 1.856232], [8.112271, 4.959105, 1.592919], [5.927637, 1.648517, 2.663402], [8.078323, 7.780385, 2.388246], [5.796571, 4.541619, 3.149431], [8.015811, 0.002167, 3.109793], [5.715053, 7.282698, 4.002574], [8.420833, 2.848335, 3.729106], [5.51078, -0.377444, 4.632605], [7.800691, 5.732339, 4.488284], [4.594965, 2.619508, 14.121645], [7.844982, -2.689465, 14.454581], [4.189778, 5.307014, 13.44318], [6.575877, 0.800456, 13.72664], [4.871881, -2.423963, 12.805658], [6.755692, 3.756661, 13.108182], [4.465892, 0.399236, 12.167233], [6.809428, 6.485477, 12.131452], [4.5083, 3.328769, 11.396394], [7.00165, -1.240763, 11.763417], [4.505724, 6.100514, 10.526064], [6.795386, 1.657241, 11.032721], [4.606643, -1.654169, 10.103654], [6.881915, 4.433163, 10.176635], [4.513885, 1.251108, 9.393189], [6.808349, 7.357789, 9.420374], [4.588248, 4.035135, 8.537762], [6.905461, -0.403046, 8.995833], [4.413183, 6.951168, 7.761735], [6.886136, 2.367124, 8.170229], [4.604979, -0.765188, 7.400431], [6.919477, 5.254407, 7.429353], [4.641308, 1.971281, 6.456923], [6.569788, 8.123325, 6.674705], [4.862431, 4.932902, 5.800374], [7.223291, 0.376224, 6.08945], [3.564533, 8.409112, 5.086893], [6.806191, 3.07143, 5.434913]]}}, {"cell": "Σ13(31-40) tilt boundary with one Cr", "site": "in place of one Ti, 0.1 Å from site 1, 3 neighbours at 2.25–2.58 Å and the next at 2.82, +2.1 µB", "energy_from_the_grain_eV": -0.306, "dft_version": "0.2.0", "k_mesh": [4, 3, 2], "energy_eV": -281356.9533055704, "stress_GPa": [[-2.9783, -0.0766, -0.25], [-0.0766, -0.065, -0.0917], [-0.25, -0.0917, -0.6438]], "total_site_moment_bohr_magnetons": 0.16, "start_made_by": "relaxation in the learned potential PET-MAD", "start_angstrom": {"symbols": ["Ti", "Ti", "Ti", "Ti", "Ti", "Ti", "Ti", "Ti", "Ti", "Ti", "Ti", "Ti", "Ti", "Ti", "Ti", "Ti", "Ti", "Ti", "Ti", "Ti", "Ti", "Ti", "Ti", "Ti", "Ti", "Ti", "Ti", "Ti", "Ti", "Ti", "Ti", "Ti", "Ti", "Ti", "Ti", "Ti", "Ti", "Ti", "Ti", "Ti", "Ti", "Ti", "Ti", "Ti", "Ti", "Ti", "Ti", "Ti", "Ti", "Ti", "Ti", "Ti", "Ti", "Ti", "Ti", "Ti", "Ti", "Ti", "Ti", "Ti", "Ti", "Ti", "Ti", "Ti", "Ti", "Ti", "Ti", "Ti", "Ti", "Ti", "Ti", "Ti", "Ti", "Ti", "Ti", "Ti", "Ti", "Ti", "Ti", "Ti", "Ti", "Ti", "Ti", "Ti", "Ti", "Ti", "Ti", "Ti", "Cr", "Ti", "Ti", "Ti", "Ti", "Ti", "Ti", "Ti", "Ti", "Ti", "Ti", "Ti", "Ti", "Ti", "Ti", "Ti", "Ti", "Ti", "Ti", "Ti", "Ti", "Ti", "Ti", "Ti"], "cell": [[9.2738, 0.0, 0.0], [0.0, 10.582654, 0.0], [2.086605, -4.938572, 19.524311]], "positions": [[8.297465, 0.02691, 15.147385], [10.522787, 6.163273, 14.89534], [7.621483, 2.891553, 15.844695], [10.390498, -1.534328, 15.502666], [8.019806, 5.701402, 16.431215], [10.267701, 1.220974, 16.416644], [7.97318, -2.021334, 17.175948], [10.117383, 4.109035, 16.878888], [7.926409, 0.782506, 17.990468], [10.304507, -3.66604, 17.65787], [7.846062, 3.674606, 18.560991], [10.245422, -0.871295, 18.373285], [7.960202, -4.078361, 19.298797], [10.225832, 2.060097, 19.086799], [1.183376, 3.666265, 0.442172], [3.454398, 9.808643, 0.262938], [1.173575, 6.592284, 1.154451], [3.560693, 2.058767, 0.997583], [1.110552, 9.397755, 1.886978], [3.484005, 4.944178, 1.556993], [1.29417, 1.627218, 2.663028], [3.440298, 7.747853, 2.365165], [1.147169, 4.502013, 3.126986], [3.398248, 0.024011, 3.122592], [1.043161, 7.250258, 4.015664], [3.796031, 2.836314, 3.723659], [0.897323, -0.421228, 4.647263], [3.124439, 5.700212, 4.424202], [9.246976, 2.660478, 14.126704], [3.318921, -2.62179, 14.301119], [8.83067, 5.340939, 13.440165], [1.951637, 0.859836, 13.7203], [9.522203, -2.408139, 12.805859], [2.126732, 3.818208, 13.101757], [9.099177, 0.403819, 12.180935], [2.180911, 6.536098, 12.085384], [9.137264, 3.318589, 11.403306], [2.325732, -1.190941, 11.770877], [9.087599, 6.084998, 10.577219], [2.15666, 1.677704, 11.036599], [9.209368, -1.657774, 10.143237], [2.216811, 4.456542, 10.165162], [9.141873, 1.228112, 9.409669], [2.090251, 7.329965, 9.403842], [9.207806, 4.026411, 8.551326], [2.254387, -0.419201, 9.024777], [9.004671, 6.914861, 7.768204], [2.235523, 2.356503, 8.175506], [9.202823, -0.811626, 7.448281], [2.280788, 5.264321, 7.387395], [9.264754, 1.927569, 6.466025], [1.860231, 8.104328, 6.729992], [9.450026, 4.874147, 5.827383], [2.559402, 0.376651, 6.127082], [8.175612, 8.390907, 5.101509], [2.154422, 3.058543, 5.43097], [3.647776, 0.038508, 15.141542], [5.861736, 6.154006, 14.920772], [2.983811, 2.899427, 15.833069], [5.734054, -1.518853, 15.473222], [3.381904, 5.729201, 16.408282], [5.625785, 1.222771, 16.425917], [3.349075, -2.036305, 17.140267], [5.472605, 4.105175, 16.889503], [3.289068, 0.787868, 17.979623], [5.673811, -3.671846, 17.665102], [3.206691, 3.681255, 18.552535], [5.598903, -0.867895, 18.377526], [3.324242, -4.072468, 19.276924], [5.587465, 2.061007, 19.089365], [5.821819, 3.666793, 0.448467], [8.091999, 9.809973, 0.259663], [5.809867, 6.591105, 1.160234], [8.200345, 2.057656, 0.997513], [5.748718, 9.391397, 1.894153], [8.122218, 4.946169, 1.555572], [5.931073, 1.626395, 2.667592], [8.080246, 7.745255, 2.362295], [5.785768, 4.500782, 3.129883], [8.03425, 0.025152, 3.121887], [5.67973, 7.250961, 4.017174], [8.429995, 2.838649, 3.720847], [5.533517, -0.422132, 4.65454], [7.757846, 5.698729, 4.427761], [4.603458, 2.65121, 14.118162], [7.874997, -2.660496, 14.447211], [4.243526, 5.340326, 13.412432], [6.585158, 0.851912, 13.741274], [4.980013, -2.315367, 12.883396], [6.765048, 3.801141, 13.105883], [4.478632, 0.346521, 12.202494], [6.684643, 6.564887, 12.158116], [4.498041, 3.315819, 11.407521], [6.920589, -1.239892, 11.857902], [4.4619, 6.079627, 10.510193], [6.78807, 1.658413, 11.042531], [4.582975, -1.753091, 10.226534], [6.853707, 4.451479, 10.191788], [4.499465, 1.206331, 9.429864], [6.75866, 7.326177, 9.408077], [4.581272, 4.005683, 8.55172], [6.872105, -0.418213, 9.061031], [4.365939, 6.926567, 7.77302], [6.870821, 2.34316, 8.187692], [4.583658, -0.821624, 7.466379], [6.908284, 5.26521, 7.391711], [4.627678, 1.915745, 6.475849], [6.502843, 8.106493, 6.735091], [4.811538, 4.873578, 5.82614], [7.195017, 0.378962, 6.126969], [3.541311, 8.392097, 5.107425], [6.785451, 3.059501, 5.438349]]}, "relaxed_by_dft_angstrom": {"symbols": ["Ti", "Ti", "Ti", "Ti", "Ti", "Ti", "Ti", "Ti", "Ti", "Ti", "Ti", "Ti", "Ti", "Ti", "Ti", "Ti", "Ti", "Ti", "Ti", "Ti", "Ti", "Ti", "Ti", "Ti", "Ti", "Ti", "Ti", "Ti", "Ti", "Ti", "Ti", "Ti", "Ti", "Ti", "Ti", "Ti", "Ti", "Ti", "Ti", "Ti", "Ti", "Ti", "Ti", "Ti", "Ti", "Ti", "Ti", "Ti", "Ti", "Ti", "Ti", "Ti", "Ti", "Ti", "Ti", "Ti", "Ti", "Ti", "Ti", "Ti", "Ti", "Ti", "Ti", "Ti", "Ti", "Ti", "Ti", "Ti", "Ti", "Ti", "Ti", "Ti", "Ti", "Ti", "Ti", "Ti", "Ti", "Ti", "Ti", "Ti", "Ti", "Ti", "Ti", "Ti", "Ti", "Ti", "Ti", "Ti", "Cr", "Ti", "Ti", "Ti", "Ti", "Ti", "Ti", "Ti", "Ti", "Ti", "Ti", "Ti", "Ti", "Ti", "Ti", "Ti", "Ti", "Ti", "Ti", "Ti", "Ti", "Ti", "Ti", "Ti"], "cell": [[9.2738, 0.0, 0.0], [0.0, 10.582654, 0.0], [2.086605, -4.938572, 19.524311]], "positions": [[8.275999, 0.001615, 15.143819], [10.497528, 6.153826, 14.91042], [7.61603, 2.869198, 15.845322], [10.383259, -1.552149, 15.506683], [8.011071, 5.679782, 16.435861], [10.253143, 1.205174, 16.415557], [7.97959, -2.026371, 17.182961], [10.112308, 4.083007, 16.880217], [7.923859, 0.775328, 17.993943], [10.298935, -3.681331, 17.667261], [7.848411, 3.667571, 18.558908], [10.247639, -0.872114, 18.3804], [7.960564, -4.083493, 19.305739], [10.230316, 2.051943, 19.08446], [1.189842, 3.665573, 0.452924], [3.45751, 9.800135, 0.259698], [1.181623, 6.590305, 1.150441], [3.566895, 2.058226, 0.99305], [1.11551, 9.396035, 1.889993], [3.49598, 4.943371, 1.56031], [1.300003, 1.632663, 2.658434], [3.446196, 7.748016, 2.360489], [1.157849, 4.509924, 3.12702], [3.404564, 0.028296, 3.114917], [1.043621, 7.254563, 4.012043], [3.794067, 2.841776, 3.719464], [0.902947, -0.410908, 4.646248], [3.115959, 5.707634, 4.433297], [9.234596, 2.642345, 14.125074], [3.240362, -2.639875, 14.332477], [8.838248, 5.332141, 13.432501], [1.943733, 0.831366, 13.72269], [9.518275, -2.406366, 12.809852], [2.116973, 3.798202, 13.115048], [9.093191, 0.399627, 12.167777], [2.154111, 6.511727, 12.101754], [9.133206, 3.325763, 11.406187], [2.357482, -1.227273, 11.778922], [9.098893, 6.091414, 10.537187], [2.14387, 1.676704, 11.039918], [9.226123, -1.658386, 10.141234], [2.223577, 4.454299, 10.167681], [9.135133, 1.246656, 9.40237], [2.115993, 7.348859, 9.409212], [9.209912, 4.027591, 8.543411], [2.252574, -0.399335, 9.028019], [9.011148, 6.931925, 7.74593], [2.240401, 2.368435, 8.1764], [9.201731, -0.797064, 7.443919], [2.274759, 5.274393, 7.392422], [9.267861, 1.941232, 6.461931], [1.861528, 8.116254, 6.722889], [9.454047, 4.884378, 5.816818], [2.559099, 0.387372, 6.124165], [8.17815, 8.406027, 5.095219], [2.157777, 3.071373, 5.43389], [3.63319, 0.020224, 15.14858], [5.851299, 6.134052, 14.929225], [2.97954, 2.878953, 15.840437], [5.727767, -1.539336, 15.498511], [3.370438, 5.707783, 16.423802], [5.62211, 1.204373, 16.414316], [3.347047, -2.055062, 17.16178], [5.472025, 4.087567, 16.886432], [3.287266, 0.776765, 17.978551], [5.68385, -3.681985, 17.658035], [3.20952, 3.672523, 18.555438], [5.599662, -0.873119, 18.382864], [3.328354, -4.080094, 19.285277], [5.5906, 2.053563, 19.084799], [5.828762, 3.665925, 0.453836], [8.09358, 9.802054, 0.257111], [5.817152, 6.594561, 1.157111], [8.205488, 2.056777, 0.993221], [5.75298, 9.391457, 1.896301], [8.131271, 4.94549, 1.561501], [5.936098, 1.63581, 2.665002], [8.087025, 7.748132, 2.35734], [5.793266, 4.509178, 3.133143], [8.04006, 0.030671, 3.114204], [5.680339, 7.25411, 4.014287], [8.43046, 2.843782, 3.715986], [5.537621, -0.410314, 4.651946], [7.750271, 5.707974, 4.436454], [4.6023, 2.648145, 14.128656], [7.86487, -2.691201, 14.468459], [4.214891, 5.333579, 13.44357], [6.582577, 0.83471, 13.730514], [4.957671, -2.338753, 12.902606], [6.749377, 3.808097, 13.114479], [4.459303, 0.380881, 12.202961], [6.761249, 6.564324, 12.133195], [4.487691, 3.333737, 11.416292], [6.961574, -1.246866, 11.818332], [4.472873, 6.117071, 10.5482], [6.775206, 1.678147, 11.047405], [4.593945, -1.708451, 10.172999], [6.852881, 4.450404, 10.187283], [4.497945, 1.235045, 9.425973], [6.774581, 7.339406, 9.402728], [4.581975, 4.028079, 8.54616], [6.87361, -0.400694, 9.048045], [4.372912, 6.930406, 7.762959], [6.869315, 2.360543, 8.180782], [4.57485, -0.801582, 7.453568], [6.913239, 5.275659, 7.392597], [4.629634, 1.929383, 6.470433], [6.501095, 8.118657, 6.727198], [4.809907, 4.88095, 5.827128], [7.197376, 0.391444, 6.123047], [3.544913, 8.402783, 5.102261], [6.789748, 3.071398, 5.439141]]}}, {"cell": "Σ13(31-40) tilt boundary with one Cr", "site": "in place of one Ti, 0.1 Å from site 2, 3 neighbours at 2.27–2.57 Å and the next at 2.76, +2.2 µB", "energy_from_the_grain_eV": -0.306, "dft_version": "0.2.0", "k_mesh": [4, 3, 2], "energy_eV": -281356.95432106627, "stress_GPa": [[-2.9713, -0.0895, -0.0139], [-0.0895, -0.0341, 0.017], [-0.0139, 0.017, -0.7221]], "total_site_moment_bohr_magnetons": 0.85, "start_made_by": "relaxation in the learned potential PET-MAD", "start_angstrom": {"symbols": ["Ti", "Ti", "Ti", "Ti", "Ti", "Ti", "Ti", "Ti", "Ti", "Ti", "Ti", "Ti", "Ti", "Ti", "Ti", "Ti", "Ti", "Ti", "Ti", "Ti", "Ti", "Ti", "Ti", "Ti", "Ti", "Ti", "Ti", "Cr", "Ti", "Ti", "Ti", "Ti", "Ti", "Ti", "Ti", "Ti", "Ti", "Ti", "Ti", "Ti", "Ti", "Ti", "Ti", "Ti", "Ti", "Ti", "Ti", "Ti", "Ti", "Ti", "Ti", "Ti", "Ti", "Ti", "Ti", "Ti", "Ti", "Ti", "Ti", "Ti", "Ti", "Ti", "Ti", "Ti", "Ti", "Ti", "Ti", "Ti", "Ti", "Ti", "Ti", "Ti", "Ti", "Ti", "Ti", "Ti", "Ti", "Ti", "Ti", "Ti", "Ti", "Ti", "Ti", "Ti", "Ti", "Ti", "Ti", "Ti", "Ti", "Ti", "Ti", "Ti", "Ti", "Ti", "Ti", "Ti", "Ti", "Ti", "Ti", "Ti", "Ti", "Ti", "Ti", "Ti", "Ti", "Ti", "Ti", "Ti", "Ti", "Ti", "Ti", "Ti"], "cell": [[9.2738, 0.0, 0.0], [0.0, 10.582654, 0.0], [2.086605, -4.938572, 19.524311]], "positions": [[8.282279, 0.0031, 15.119045], [10.496261, 6.119036, 14.917047], [7.609455, 2.87581, 15.826858], [10.349669, -1.551906, 15.557866], [8.000135, 5.698488, 16.454033], [10.259852, 1.197021, 16.414159], [7.961962, -2.029123, 17.213272], [10.101609, 4.076338, 16.885206], [7.927534, 0.778222, 17.966301], [10.297308, -3.680395, 17.67843], [7.84785, 3.67022, 18.549485], [10.246166, -0.866033, 18.424341], [7.960105, -4.080312, 19.315095], [10.243087, 2.049275, 19.081185], [1.211298, 3.675888, 0.508546], [3.461461, 9.791018, 0.266868], [1.197944, 6.586173, 1.147703], [3.573365, 2.056816, 1.021816], [1.129795, 9.378637, 1.907773], [3.522904, 4.986992, 1.642092], [1.298301, 1.627355, 2.693449], [3.467876, 7.707563, 2.384617], [1.249807, 4.532712, 3.201552], [3.406092, 0.011333, 3.117642], [1.116579, 7.199979, 4.050819], [3.76032, 2.84207, 3.710995], [0.904468, -0.439848, 4.639856], [3.01102, 5.715157, 4.524584], [9.235671, 2.625433, 14.105874], [3.207549, -2.688327, 14.465563], [8.82175, 5.316218, 13.456131], [1.938504, 0.806268, 13.728873], [9.515151, -2.413746, 12.824339], [2.119841, 3.761707, 13.088226], [9.10319, 0.414477, 12.157235], [2.165622, 6.486679, 12.133514], [9.136566, 3.342014, 11.371424], [2.36499, -1.239162, 11.783322], [9.11303, 6.097315, 10.547367], [2.153823, 1.669206, 11.020289], [9.235474, -1.648907, 10.120921], [2.229815, 4.460083, 10.136249], [9.138286, 1.255476, 9.389223], [2.121012, 7.352296, 9.440957], [9.209214, 4.050102, 8.514972], [2.25783, -0.392448, 9.015689], [8.994803, 6.941945, 7.780689], [2.219463, 2.363997, 8.160036], [9.219267, -0.776985, 7.422183], [2.268704, 5.324775, 7.338891], [9.257183, 1.933395, 6.425987], [1.859427, 8.13182, 6.745826], [9.428475, 4.900184, 5.830596], [2.564841, 0.387984, 6.104502], [8.191062, 8.390819, 5.097354], [2.16874, 3.092933, 5.459485], [3.643826, 0.003453, 15.126036], [5.855854, 6.121516, 14.918125], [2.974416, 2.874566, 15.832415], [5.712467, -1.546911, 15.562963], [3.363796, 5.695652, 16.46446], [5.616657, 1.20262, 16.424007], [3.325766, -2.032495, 17.222295], [5.465418, 4.077505, 16.892432], [3.292976, 0.776456, 17.983193], [5.660927, -3.677551, 17.684552], [3.214382, 3.661439, 18.562997], [5.602935, -0.860953, 18.436252], [3.328706, -4.079068, 19.325374], [5.605732, 2.045598, 19.107133], [5.835795, 3.682205, 0.477144], [8.101479, 9.795079, 0.25958], [5.860327, 6.600062, 1.12738], [8.204211, 2.054159, 1.003822], [5.75871, 9.383114, 1.886298], [8.164193, 4.941311, 1.59715], [5.931991, 1.631058, 2.688979], [8.117688, 7.761027, 2.367089], [5.806648, 4.515522, 3.117958], [8.038625, 0.02603, 3.1155], [5.702563, 7.270084, 3.965684], [8.42406, 2.856348, 3.710603], [5.522998, -0.422891, 4.645102], [7.762568, 5.721139, 4.411135], [4.600583, 2.624917, 14.109788], [7.840048, -2.685576, 14.45949], [4.185128, 5.315095, 13.457998], [6.570779, 0.80706, 13.730491], [4.878576, -2.411833, 12.827991], [6.755804, 3.763792, 13.083863], [4.466779, 0.415843, 12.150257], [6.799009, 6.488468, 12.128425], [4.499041, 3.33974, 11.37342], [7.000919, -1.237191, 11.781141], [4.476716, 6.101203, 10.541708], [6.790315, 1.671001, 11.019938], [4.599744, -1.653797, 10.121279], [6.856395, 4.456202, 10.128456], [4.504764, 1.272152, 9.376843], [6.765038, 7.349374, 9.425508], [4.561544, 4.042476, 8.476908], [6.889466, -0.394239, 9.012863], [4.378152, 6.955738, 7.818398], [6.875249, 2.371204, 8.149238], [4.585919, -0.771544, 7.411714], [6.87897, 5.295703, 7.349107], [4.621575, 1.97241, 6.443832], [6.487654, 8.128991, 6.715781], [4.695281, 4.997817, 5.702602], [7.183358, 0.40058, 6.097448], [3.559914, 8.314028, 5.114929], [6.772294, 3.101676, 5.425801]]}, "relaxed_by_dft_angstrom": {"symbols": ["Ti", "Ti", "Ti", "Ti", "Ti", "Ti", "Ti", "Ti", "Ti", "Ti", "Ti", "Ti", "Ti", "Ti", "Ti", "Ti", "Ti", "Ti", "Ti", "Ti", "Ti", "Ti", "Ti", "Ti", "Ti", "Ti", "Ti", "Cr", "Ti", "Ti", "Ti", "Ti", "Ti", "Ti", "Ti", "Ti", "Ti", "Ti", "Ti", "Ti", "Ti", "Ti", "Ti", "Ti", "Ti", "Ti", "Ti", "Ti", "Ti", "Ti", "Ti", "Ti", "Ti", "Ti", "Ti", "Ti", "Ti", "Ti", "Ti", "Ti", "Ti", "Ti", "Ti", "Ti", "Ti", "Ti", "Ti", "Ti", "Ti", "Ti", "Ti", "Ti", "Ti", "Ti", "Ti", "Ti", "Ti", "Ti", "Ti", "Ti", "Ti", "Ti", "Ti", "Ti", "Ti", "Ti", "Ti", "Ti", "Ti", "Ti", "Ti", "Ti", "Ti", "Ti", "Ti", "Ti", "Ti", "Ti", "Ti", "Ti", "Ti", "Ti", "Ti", "Ti", "Ti", "Ti", "Ti", "Ti", "Ti", "Ti", "Ti", "Ti"], "cell": [[9.2738, 0.0, 0.0], [0.0, 10.582654, 0.0], [2.086605, -4.938572, 19.524311]], "positions": [[8.277021, -0.001479, 15.120961], [10.499271, 6.11996, 14.916328], [7.615654, 2.871402, 15.836391], [10.350485, -1.551936, 15.546158], [8.000316, 5.694183, 16.454754], [10.260068, 1.19414, 16.412547], [7.964044, -2.029002, 17.209675], [10.108615, 4.07896, 16.883566], [7.93233, 0.769901, 17.977457], [10.299909, -3.679244, 17.673023], [7.852669, 3.669482, 18.553161], [10.249902, -0.872952, 18.411627], [7.963113, -4.079446, 19.317223], [10.237517, 2.05924, 19.071719], [1.216554, 3.664989, 0.491722], [3.464573, 9.791645, 0.263023], [1.182207, 6.585191, 1.132895], [3.579537, 2.054217, 1.025687], [1.132945, 9.38885, 1.902401], [3.509522, 4.979117, 1.63972], [1.311764, 1.631221, 2.687793], [3.465835, 7.715808, 2.371696], [1.1747, 4.537015, 3.160705], [3.418883, 0.007506, 3.119377], [1.072922, 7.211004, 4.031425], [3.787209, 2.835661, 3.734131], [0.911605, -0.432378, 4.64328], [3.014542, 5.709644, 4.514712], [9.233293, 2.622953, 14.111638], [3.208242, -2.690009, 14.459891], [8.823168, 5.313175, 13.453443], [1.934839, 0.809303, 13.727227], [9.506457, -2.415217, 12.820909], [2.115466, 3.764077, 13.095965], [9.09896, 0.416822, 12.158048], [2.156805, 6.489318, 12.131392], [9.131023, 3.343033, 11.378351], [2.358267, -1.237366, 11.785829], [9.10984, 6.098919, 10.543796], [2.147797, 1.673135, 11.021393], [9.229175, -1.644346, 10.120579], [2.226677, 4.457372, 10.150943], [9.133499, 1.257715, 9.388654], [2.121908, 7.360033, 9.436669], [9.208197, 4.054122, 8.51381], [2.246537, -0.388945, 9.016742], [9.002635, 6.939571, 7.767379], [2.221259, 2.370556, 8.15489], [9.207581, -0.780009, 7.423299], [2.280465, 5.318949, 7.367261], [9.270787, 1.937205, 6.432157], [1.871904, 8.127607, 6.747049], [9.42328, 4.89151, 5.836344], [2.568879, 0.393072, 6.098669], [8.193398, 8.390262, 5.092774], [2.16883, 3.092784, 5.440893], [3.639857, -0.000598, 15.127483], [5.859571, 6.122095, 14.91816], [2.977866, 2.873515, 15.836945], [5.713569, -1.550334, 15.555353], [3.367109, 5.693459, 16.459243], [5.622222, 1.198234, 16.425047], [3.330071, -2.032401, 17.208372], [5.472521, 4.07601, 16.889625], [3.291648, 0.772507, 17.980813], [5.663098, -3.674258, 17.684447], [3.219681, 3.665818, 18.556777], [5.605132, -0.862006, 18.42284], [3.331562, -4.079186, 19.31831], [5.604141, 2.043274, 19.094945], [5.831491, 3.676205, 0.478203], [8.104447, 9.797777, 0.257237], [5.843323, 6.596457, 1.139266], [8.212602, 2.059167, 1.001435], [5.765753, 9.392839, 1.888346], [8.15285, 4.949659, 1.564106], [5.942928, 1.640019, 2.686181], [8.115687, 7.753521, 2.361264], [5.814755, 4.523852, 3.126027], [8.048355, 0.032024, 3.113479], [5.681765, 7.260404, 3.987431], [8.427303, 2.850616, 3.710726], [5.53507, -0.416075, 4.650184], [7.750431, 5.718107, 4.414665], [4.597304, 2.623638, 14.116344], [7.842074, -2.690662, 14.460739], [4.186202, 5.312335, 13.451601], [6.566697, 0.807848, 13.730758], [4.875017, -2.414928, 12.826852], [6.753529, 3.764175, 13.095612], [4.462453, 0.416627, 12.155284], [6.79573, 6.487466, 12.130667], [4.496686, 3.339249, 11.385512], [6.995756, -1.236788, 11.782529], [4.474438, 6.102596, 10.543504], [6.785064, 1.67153, 11.020628], [4.593313, -1.647351, 10.125403], [6.854707, 4.455872, 10.142878], [4.496004, 1.266208, 9.386107], [6.772384, 7.357911, 9.435961], [4.565627, 4.031989, 8.503022], [6.878828, -0.392256, 9.012908], [4.385231, 6.954293, 7.812993], [6.876154, 2.36836, 8.155154], [4.566026, -0.772204, 7.41892], [6.880475, 5.300713, 7.357724], [4.633796, 1.965924, 6.445465], [6.487441, 8.130952, 6.724267], [4.769557, 4.971055, 5.745861], [7.202372, 0.397343, 6.095655], [3.549596, 8.348994, 5.112195], [6.788358, 3.094612, 5.426624]]}}, {"cell": "Σ13(31-40) tilt boundary with one Cr", "site": "interstitial, 8 neighbours at 2.42–2.85 Å and the next at 3.10, +2.1 µB", "energy_from_the_grain_eV": 0.161, "dft_version": "0.2.0", "k_mesh": [4, 3, 2], "energy_eV": -283860.78358104534, "stress_GPa": [[-3.5824, -0.0183, -0.3477], [-0.0183, -1.2513, -0.1067], [-0.3477, -0.1067, -2.1472]], "total_site_moment_bohr_magnetons": 0.69, "start_made_by": "relaxation in the learned potential PET-MAD", "start_angstrom": {"symbols": ["Ti", "Ti", "Ti", "Ti", "Ti", "Ti", "Ti", "Ti", "Ti", "Ti", "Ti", "Ti", "Ti", "Ti", "Ti", "Ti", "Ti", "Ti", "Ti", "Ti", "Ti", "Ti", "Ti", "Ti", "Ti", "Ti", "Ti", "Ti", "Ti", "Ti", "Ti", "Ti", "Ti", "Ti", "Ti", "Ti", "Ti", "Ti", "Ti", "Ti", "Ti", "Ti", "Ti", "Ti", "Ti", "Ti", "Ti", "Ti", "Ti", "Ti", "Ti", "Ti", "Ti", "Ti", "Ti", "Ti", "Ti", "Ti", "Ti", "Ti", "Ti", "Ti", "Ti", "Ti", "Ti", "Ti", "Ti", "Ti", "Ti", "Ti", "Ti", "Ti", "Ti", "Ti", "Ti", "Ti", "Ti", "Ti", "Ti", "Ti", "Ti", "Ti", "Ti", "Ti", "Ti", "Ti", "Ti", "Ti", "Ti", "Ti", "Ti", "Ti", "Ti", "Ti", "Ti", "Ti", "Ti", "Ti", "Ti", "Ti", "Ti", "Ti", "Ti", "Ti", "Ti", "Ti", "Ti", "Ti", "Ti", "Ti", "Ti", "Ti", "Cr"], "cell": [[9.2738, 0.0, 0.0], [0.0, 10.582654, 0.0], [2.086605, -4.938572, 19.524311]], "positions": [[8.252136, 0.047192, 15.048345], [10.411768, 6.411428, 14.921432], [7.744942, 2.889312, 15.687622], [10.317524, -1.409446, 15.549279], [8.070349, 5.678005, 16.405399], [10.164135, 1.361757, 16.402223], [7.94324, -2.052256, 17.144897], [10.279098, 4.140944, 17.38464], [7.922085, 0.785563, 17.931182], [10.286386, -3.60009, 17.720504], [7.862818, 3.620786, 18.557204], [10.210111, -0.843618, 18.385869], [7.973987, -4.11087, 19.251411], [10.271764, 2.039772, 19.158371], [1.166299, 3.628367, 0.455649], [3.509512, 9.806453, 0.297092], [1.191883, 6.527037, 1.208309], [3.562764, 2.039656, 0.971648], [1.136774, 9.373373, 1.955711], [3.489603, 4.913055, 1.548109], [1.286708, 1.59799, 2.662128], [3.447759, 7.724679, 2.34013], [1.147477, 4.462587, 3.123384], [3.405564, 0.021658, 3.133292], [1.041041, 7.214681, 4.043388], [3.789392, 2.826172, 3.689373], [0.900648, -0.442687, 4.645737], [3.125164, 5.687014, 4.385867], [10.158049, 3.733241, 14.83073], [3.154831, -2.620626, 14.443926], [8.83151, 5.406759, 13.291533], [1.751355, 0.93805, 13.74199], [9.473628, -2.382443, 12.798995], [2.163272, 3.695821, 12.686507], [8.988547, 0.308666, 12.052938], [2.088124, 6.517996, 12.1201], [9.09827, 3.342622, 11.280224], [2.296331, -1.203752, 11.775768], [9.083262, 6.101723, 10.471948], [2.087629, 1.644863, 10.947405], [9.198917, -1.7036, 10.061145], [2.219764, 4.422377, 10.050296], [9.106561, 1.223493, 9.300622], [2.115926, 7.340012, 9.392888], [9.193866, 4.012305, 8.4615], [2.226679, -0.408693, 8.981754], [8.999977, 6.907093, 7.74163], [2.225046, 2.35811, 8.106946], [9.200412, -0.826271, 7.391659], [2.266435, 5.278557, 7.327274], [9.254951, 1.906441, 6.40873], [1.868203, 8.104381, 6.727105], [9.437565, 4.859592, 5.797432], [2.546368, 0.36763, 6.106481], [8.157884, 8.365633, 5.09237], [2.151912, 3.042661, 5.398545], [3.593971, 0.039909, 15.151018], [5.817739, 6.114557, 14.904626], [3.151567, 2.764606, 16.200913], [5.660303, -1.553068, 15.534123], [3.329751, 5.648867, 16.470383], [5.613161, 1.215238, 16.375366], [3.305031, -2.085268, 17.194646], [5.584733, 4.112725, 16.868659], [3.275195, 0.691096, 17.999855], [5.660005, -3.714561, 17.645573], [3.326381, 3.683486, 18.743969], [5.590573, -0.895632, 18.374729], [3.31331, -4.115256, 19.308215], [5.596469, 2.011441, 19.062268], [5.817348, 3.658936, 0.42072], [8.097719, 9.78916, 0.401306], [5.813135, 6.563259, 1.143655], [8.184392, 2.05437, 1.019281], [5.756719, 9.365635, 1.922705], [8.118617, 4.920254, 1.580385], [5.916877, 1.59564, 2.643334], [8.085747, 7.72813, 2.393939], [5.781157, 4.474283, 3.11113], [8.028058, 0.018389, 3.166258], [5.672386, 7.222434, 4.01398], [8.419293, 2.823768, 3.708208], [5.529543, -0.436978, 4.647065], [7.754987, 5.681377, 4.404762], [4.472184, 2.662881, 14.110917], [7.775255, -2.660091, 14.403489], [4.063108, 5.340605, 13.490046], [6.43864, 0.757124, 13.670709], [4.796357, -2.426827, 12.797929], [6.743253, 3.734207, 13.111911], [4.35749, 0.434943, 12.148783], [6.727988, 6.454806, 12.098643], [4.522838, 3.304788, 11.334333], [6.887429, -1.293366, 11.699425], [4.420374, 6.063129, 10.569526], [6.771135, 1.66425, 11.029419], [4.538222, -1.658796, 10.104448], [6.834407, 4.466054, 10.113904], [4.48695, 1.228407, 9.366158], [6.713197, 7.325777, 9.403169], [4.572296, 4.028789, 8.489306], [6.866656, -0.416687, 9.003628], [4.364704, 6.898857, 7.753283], [6.844909, 2.36211, 8.147852], [4.558625, -0.822836, 7.414016], [6.903555, 5.278389, 7.337104], [4.619446, 1.909911, 6.423348], [6.491166, 8.102602, 6.729539], [4.799942, 4.861373, 5.797092], [7.173102, 0.373992, 6.128238], [3.528273, 8.373119, 5.075574], [6.782329, 3.048287, 5.41407], [8.754383, 2.218519, 13.503819]]}, "relaxed_by_dft_angstrom": {"symbols": ["Ti", "Ti", "Ti", "Ti", "Ti", "Ti", "Ti", "Ti", "Ti", "Ti", "Ti", "Ti", "Ti", "Ti", "Ti", "Ti", "Ti", "Ti", "Ti", "Ti", "Ti", "Ti", "Ti", "Ti", "Ti", "Ti", "Ti", "Ti", "Ti", "Ti", "Ti", "Ti", "Ti", "Ti", "Ti", "Ti", "Ti", "Ti", "Ti", "Ti", "Ti", "Ti", "Ti", "Ti", "Ti", "Ti", "Ti", "Ti", "Ti", "Ti", "Ti", "Ti", "Ti", "Ti", "Ti", "Ti", "Ti", "Ti", "Ti", "Ti", "Ti", "Ti", "Ti", "Ti", "Ti", "Ti", "Ti", "Ti", "Ti", "Ti", "Ti", "Ti", "Ti", "Ti", "Ti", "Ti", "Ti", "Ti", "Ti", "Ti", "Ti", "Ti", "Ti", "Ti", "Ti", "Ti", "Ti", "Ti", "Ti", "Ti", "Ti", "Ti", "Ti", "Ti", "Ti", "Ti", "Ti", "Ti", "Ti", "Ti", "Ti", "Ti", "Ti", "Ti", "Ti", "Ti", "Ti", "Ti", "Ti", "Ti", "Ti", "Ti", "Cr"], "cell": [[9.2738, 0.0, 0.0], [0.0, 10.582654, 0.0], [2.086605, -4.938572, 19.524311]], "positions": [[8.239148, 0.067774, 15.05296], [10.412432, 6.47614, 14.923543], [7.706195, 2.935852, 15.711493], [10.320119, -1.367864, 15.519638], [8.076663, 5.671193, 16.363535], [10.206259, 1.338657, 16.39034], [7.965933, -2.03094, 17.138065], [10.202645, 4.095006, 17.286909], [7.941674, 0.800246, 17.954778], [10.276038, -3.624616, 17.747009], [7.831889, 3.640384, 18.588096], [10.217604, -0.829824, 18.400648], [7.95432, -4.103174, 19.282999], [10.26811, 2.057194, 19.168379], [1.172086, 3.647692, 0.465251], [3.490178, 9.816869, 0.309948], [1.199318, 6.54478, 1.218038], [3.569471, 2.057819, 0.978648], [1.125477, 9.390921, 1.956598], [3.497885, 4.913459, 1.542153], [1.295939, 1.615754, 2.666341], [3.444918, 7.737553, 2.350365], [1.155689, 4.481604, 3.125133], [3.405977, 0.033327, 3.135365], [1.047121, 7.235944, 4.07262], [3.793483, 2.82947, 3.693531], [0.905254, -0.435055, 4.644023], [3.136769, 5.688591, 4.368544], [10.190615, 3.744211, 14.871573], [3.155024, -2.571664, 14.445877], [8.76575, 5.399394, 13.365843], [1.797477, 0.879763, 13.717235], [9.461136, -2.420196, 12.777043], [2.159429, 3.688974, 12.672612], [9.025556, 0.247681, 12.070173], [2.076557, 6.452502, 12.14968], [9.07009, 3.38686, 11.244526], [2.302532, -1.257017, 11.768955], [9.104984, 6.075483, 10.46405], [2.074848, 1.626915, 10.949303], [9.183473, -1.708715, 10.036709], [2.233436, 4.393154, 10.026494], [9.096882, 1.220907, 9.2847], [2.134496, 7.330992, 9.417775], [9.205563, 4.01859, 8.424034], [2.219002, -0.419232, 8.993178], [9.004958, 6.91567, 7.741153], [2.222726, 2.334404, 8.088653], [9.194312, -0.806221, 7.383037], [2.270356, 5.299038, 7.309752], [9.253302, 1.921386, 6.377634], [1.891961, 8.111399, 6.758344], [9.44147, 4.877536, 5.786392], [2.546508, 0.361515, 6.095903], [8.155597, 8.362303, 5.104795], [2.160311, 3.047657, 5.402974], [3.626426, 0.068533, 15.151871], [5.866285, 6.079116, 14.867478], [3.132105, 2.784228, 16.11572], [5.660508, -1.590811, 15.561552], [3.319684, 5.648944, 16.490963], [5.637004, 1.222203, 16.38403], [3.279321, -2.078073, 17.202924], [5.544607, 4.114249, 16.879661], [3.281533, 0.725298, 18.001414], [5.672219, -3.700067, 17.635501], [3.303649, 3.682829, 18.7188], [5.601128, -0.897592, 18.367689], [3.323466, -4.101731, 19.320371], [5.590123, 2.016154, 19.067992], [5.830796, 3.652749, 0.430498], [8.085039, 9.810338, 0.399184], [5.816581, 6.570829, 1.16184], [8.201848, 2.058111, 1.025016], [5.743, 9.363944, 1.943247], [8.11785, 4.934195, 1.581091], [5.9197, 1.60216, 2.635348], [8.091476, 7.741869, 2.408111], [5.785487, 4.47706, 3.116783], [8.027426, 0.034668, 3.178742], [5.678123, 7.219591, 4.024094], [8.412458, 2.834732, 3.694833], [5.528361, -0.428945, 4.648795], [7.762625, 5.682338, 4.398895], [4.52939, 2.660049, 14.10868], [7.767986, -2.640112, 14.396837], [3.921662, 5.31682, 13.63004], [6.41514, 0.706138, 13.69232], [4.804411, -2.451384, 12.795937], [6.702643, 3.766015, 13.114894], [4.369997, 0.40742, 12.12841], [6.758659, 6.424869, 12.07863], [4.530408, 3.2856, 11.321852], [6.896383, -1.308441, 11.69287], [4.408206, 6.029334, 10.610919], [6.780555, 1.630399, 11.028121], [4.532022, -1.682531, 10.103152], [6.835602, 4.480097, 10.058108], [4.476616, 1.232036, 9.362857], [6.716607, 7.316476, 9.416951], [4.574351, 4.019369, 8.454651], [6.84697, -0.423724, 8.990554], [4.376901, 6.882319, 7.794126], [6.849563, 2.356588, 8.147037], [4.539303, -0.823636, 7.406018], [6.910632, 5.286839, 7.306998], [4.623908, 1.901307, 6.419845], [6.493547, 8.10442, 6.747035], [4.7925, 4.869278, 5.795785], [7.168036, 0.370863, 6.128571], [3.542286, 8.362621, 5.081886], [6.775824, 3.04125, 5.411627], [8.822702, 2.217023, 13.456884]]}}, {"cell": "clean (10-11) twin boundary", "k_mesh": [4, 6, 1], "energy_eV": -210366.14538684112, "stress_GPa": [[1.9174, 0.0083, -0.1148], [0.0083, -0.379, 0.297], [-0.1148, 0.297, -0.4918]], "total_site_moment_bohr_magnetons": 0.0, "start_made_by": "relaxation in the learned potential PET-MAD", "start_angstrom": {"symbols": ["Ti", "Ti", "Ti", "Ti", "Ti", "Ti", "Ti", "Ti", "Ti", "Ti", "Ti", "Ti", "Ti", "Ti", "Ti", "Ti", "Ti", "Ti", "Ti", "Ti", "Ti", "Ti", "Ti", "Ti", "Ti", "Ti", "Ti", "Ti", "Ti", "Ti", "Ti", "Ti", "Ti", "Ti", "Ti", "Ti", "Ti", "Ti", "Ti", "Ti", "Ti", "Ti", "Ti", "Ti", "Ti", "Ti", "Ti", "Ti", "Ti", "Ti", "Ti", "Ti", "Ti", "Ti", "Ti", "Ti", "Ti", "Ti", "Ti", "Ti", "Ti", "Ti", "Ti", "Ti", "Ti", "Ti", "Ti", "Ti", "Ti", "Ti", "Ti", "Ti", "Ti", "Ti", "Ti", "Ti", "Ti", "Ti", "Ti", "Ti", "Ti", "Ti", "Ti", "Ti"], "cell": [[8.8053, -0.0, 0.0], [-1.46755, 5.287906, 0.0], [-0.073378, 0.969449, 31.313173]], "positions": [[3.486124, 5.436102, 23.640529], [3.490704, 1.723911, 25.576501], [2.013436, 4.234139, 25.853377], [0.542851, 2.951038, 27.968863], [3.483304, 5.728514, 27.950425], [2.016021, 4.259084, 30.094539], [0.551189, 1.717879, 30.318815], [3.560421, 4.540173, 1.024664], [2.095589, 1.998968, 1.24894], [0.628306, 0.529538, 3.393053], [3.568759, 3.307015, 3.374616], [2.098174, 2.023913, 5.490102], [3.556006, 4.534141, 5.766978], [0.625486, 0.82195, 7.702949], [2.029194, 2.969499, 23.308551], [0.556047, 1.35005, 21.420337], [3.504996, 4.187497, 21.060325], [2.030999, 2.549173, 19.199311], [2.048123, 5.394744, 18.825165], [3.50841, 3.748591, 16.974285], [2.059592, 1.309107, 16.595718], [2.052018, 4.948945, 14.74776], [0.6032, 2.509461, 14.369194], [2.063487, 0.863308, 12.518314], [2.080611, 3.708879, 12.144168], [0.606614, 2.070555, 10.283154], [3.555563, 4.908002, 9.923141], [2.082416, 3.288553, 8.034928], [6.421224, 5.436102, 23.640529], [6.425804, 1.723911, 25.576501], [4.948536, 4.234139, 25.853377], [3.477951, 2.951038, 27.968863], [6.418404, 5.728514, 27.950425], [4.951121, 4.259084, 30.094539], [3.486289, 1.717879, 30.318815], [6.495521, 4.540173, 1.024664], [5.030689, 1.998968, 1.24894], [3.563406, 0.529538, 3.393053], [6.503859, 3.307015, 3.374616], [5.033274, 2.023913, 5.490102], [6.491106, 4.534141, 5.766978], [3.560586, 0.82195, 7.702949], [4.964294, 2.969499, 23.308551], [3.491147, 1.35005, 21.420337], [6.440096, 4.187497, 21.060325], [4.966099, 2.549173, 19.199311], [4.983223, 5.394744, 18.825165], [6.44351, 3.748591, 16.974285], [4.994692, 1.309107, 16.595718], [4.987118, 4.948945, 14.74776], [3.5383, 2.509461, 14.369194], [4.998587, 0.863308, 12.518314], [5.015711, 3.708879, 12.144168], [3.541714, 2.070555, 10.283154], [6.490663, 4.908002, 9.923141], [5.017516, 3.288553, 8.034928], [0.551024, 5.436102, 23.640529], [0.555604, 1.723911, 25.576501], [-0.921664, 4.234139, 25.853377], [6.413051, 2.951038, 27.968863], [0.548204, 5.728514, 27.950425], [-0.919079, 4.259084, 30.094539], [6.421389, 1.717879, 30.318815], [0.625321, 4.540173, 1.024664], [7.965789, 1.998968, 1.24894], [6.498506, 0.529538, 3.393053], [0.633659, 3.307015, 3.374616], [7.968374, 2.023913, 5.490102], [0.620906, 4.534141, 5.766978], [6.495686, 0.82195, 7.702949], [7.899394, 2.969499, 23.308551], [6.426247, 1.35005, 21.420337], [0.569896, 4.187497, 21.060325], [7.901199, 2.549173, 19.199311], [-0.886977, 5.394744, 18.825165], [0.57331, 3.748591, 16.974285], [7.929792, 1.309107, 16.595718], [-0.883082, 4.948945, 14.74776], [6.4734, 2.509461, 14.369194], [7.933687, 0.863308, 12.518314], [-0.854489, 3.708879, 12.144168], [6.476814, 2.070555, 10.283154], [0.620463, 4.908002, 9.923141], [-0.852684, 3.288553, 8.034928]]}, "relaxed_by_dft_angstrom": {"symbols": ["Ti", "Ti", "Ti", "Ti", "Ti", "Ti", "Ti", "Ti", "Ti", "Ti", "Ti", "Ti", "Ti", "Ti", "Ti", "Ti", "Ti", "Ti", "Ti", "Ti", "Ti", "Ti", "Ti", "Ti", "Ti", "Ti", "Ti", "Ti", "Ti", "Ti", "Ti", "Ti", "Ti", "Ti", "Ti", "Ti", "Ti", "Ti", "Ti", "Ti", "Ti", "Ti", "Ti", "Ti", "Ti", "Ti", "Ti", "Ti", "Ti", "Ti", "Ti", "Ti", "Ti", "Ti", "Ti", "Ti", "Ti", "Ti", "Ti", "Ti", "Ti", "Ti", "Ti", "Ti", "Ti", "Ti", "Ti", "Ti", "Ti", "Ti", "Ti", "Ti", "Ti", "Ti", "Ti", "Ti", "Ti", "Ti", "Ti", "Ti", "Ti", "Ti", "Ti", "Ti"], "cell": [[8.8053, 0.0, 0.0], [-1.46755, 5.287906, 0.0], [-0.073378, 0.969449, 31.313173]], "positions": [[3.495286, 5.414456, 23.63594], [3.494652, 1.707471, 25.536297], [2.023453, 4.215751, 25.852533], [0.554068, 2.956346, 27.962268], [3.489871, 5.748814, 27.931642], [2.02027, 4.261156, 30.074581], [0.552258, 1.728696, 30.354635], [3.559352, 4.529356, 0.988843], [2.09134, 1.996896, 1.268897], [0.621739, 0.509238, 3.411836], [3.557542, 3.301706, 3.381211], [2.088157, 2.042301, 5.490946], [3.552058, 4.550581, 5.807181], [0.616324, 0.843596, 7.707539], [2.031868, 2.946477, 23.2965], [0.565775, 1.336462, 21.414758], [3.506016, 4.17412, 21.056302], [2.039961, 2.541914, 19.194436], [2.046486, 5.387071, 18.822816], [3.515363, 3.746804, 16.9704], [2.055124, 1.305577, 16.597514], [2.056486, 4.952475, 14.745965], [0.596247, 2.511248, 14.373079], [2.065124, 0.870981, 12.520663], [2.071649, 3.716138, 12.149042], [0.605594, 2.083932, 10.287177], [3.545835, 4.92159, 9.92872], [2.079742, 3.311575, 8.046978], [6.430386, 5.414456, 23.63594], [6.429752, 1.707471, 25.536297], [4.958553, 4.215751, 25.852533], [3.489168, 2.956346, 27.962268], [6.424971, 5.748814, 27.931642], [4.95537, 4.261156, 30.074581], [3.487358, 1.728696, 30.354635], [6.494452, 4.529356, 0.988843], [5.02644, 1.996896, 1.268897], [3.556839, 0.509238, 3.411836], [6.492642, 3.301706, 3.381211], [5.023257, 2.042301, 5.490946], [6.487158, 4.550581, 5.807181], [3.551424, 0.843596, 7.707539], [4.966968, 2.946477, 23.2965], [3.500875, 1.336462, 21.414758], [6.441116, 4.17412, 21.056302], [4.975061, 2.541914, 19.194436], [4.981586, 5.387071, 18.822816], [6.450463, 3.746804, 16.9704], [4.990224, 1.305577, 16.597514], [4.991586, 4.952475, 14.745965], [3.531347, 2.511248, 14.373079], [5.000224, 0.870981, 12.520663], [5.006749, 3.716138, 12.149042], [3.540694, 2.083932, 10.287177], [6.480935, 4.92159, 9.92872], [5.014842, 3.311575, 8.046978], [0.560186, 5.414456, 23.63594], [0.559552, 1.707471, 25.536297], [-0.911647, 4.215751, 25.852533], [6.424268, 2.956346, 27.962268], [0.554771, 5.748814, 27.931642], [-0.91483, 4.261156, 30.074581], [6.422458, 1.728696, 30.354635], [0.624252, 4.529356, 0.988843], [7.96154, 1.996896, 1.268897], [6.491939, 0.509238, 3.411836], [0.622442, 3.301706, 3.381211], [7.958357, 2.042301, 5.490946], [0.616958, 4.550581, 5.807181], [6.486524, 0.843596, 7.707539], [7.902068, 2.946477, 23.2965], [6.435975, 1.336462, 21.414758], [0.570916, 4.17412, 21.056302], [7.910161, 2.541914, 19.194436], [-0.888614, 5.387071, 18.822816], [0.580263, 3.746804, 16.9704], [7.925324, 1.305577, 16.597514], [-0.878614, 4.952475, 14.745965], [6.466447, 2.511248, 14.373079], [7.935324, 0.870981, 12.520663], [-0.863451, 3.716138, 12.149042], [6.475794, 2.083932, 10.287177], [0.610735, 4.92159, 9.92872], [-0.855358, 3.311575, 8.046978]]}}, {"cell": "(10-11) twin boundary with one Cr", "site": "in place of one Ti, 0.1 Å from site 5, with like sites only 2.82 Å apart, 12 neighbours at 2.74–3.04 Å and the next at 3.99, +3.2 µB", "energy_from_the_grain_eV": 0.028, "dft_version": "0.2.0", "k_mesh": [4, 6, 1], "energy_eV": -211243.85386237383, "stress_GPa": [[2.0005, -0.0519, -0.2603], [-0.0519, -0.2289, 0.2847], [-0.2603, 0.2847, -0.3399]], "total_site_moment_bohr_magnetons": 2.51, "start_made_by": "relaxation in the learned potential PET-MAD", "start_angstrom": {"symbols": ["Ti", "Ti", "Ti", "Ti", "Ti", "Cr", "Ti", "Ti", "Ti", "Ti", "Ti", "Ti", "Ti", "Ti", "Ti", "Ti", "Ti", "Ti", "Ti", "Ti", "Ti", "Ti", "Ti", "Ti", "Ti", "Ti", "Ti", "Ti", "Ti", "Ti", "Ti", "Ti", "Ti", "Ti", "Ti", "Ti", "Ti", "Ti", "Ti", "Ti", "Ti", "Ti", "Ti", "Ti", "Ti", "Ti", "Ti", "Ti", "Ti", "Ti", "Ti", "Ti", "Ti", "Ti", "Ti", "Ti", "Ti", "Ti", "Ti", "Ti", "Ti", "Ti", "Ti", "Ti", "Ti", "Ti", "Ti", "Ti", "Ti", "Ti", "Ti", "Ti", "Ti", "Ti", "Ti", "Ti", "Ti", "Ti", "Ti", "Ti", "Ti", "Ti", "Ti", "Ti"], "cell": [[8.8053, 0.0, 0.0], [-1.46755, 5.287906, 0.0], [-0.073378, 0.969449, 31.313173]], "positions": [[3.304655, 5.413526, 23.754505], [3.18743, 1.71462, 25.611846], [1.727571, 4.195964, 25.845672], [0.204616, 2.741135, 27.855348], [3.256778, 5.883131, 27.688195], [1.639536, 4.293406, 30.109622], [0.829428, 1.840091, 30.338756], [3.771271, 4.584869, 1.072039], [2.437762, 2.068805, 1.039447], [0.874496, 0.533074, 3.358765], [3.751786, 3.301197, 3.376757], [2.276325, 2.065313, 5.484019], [3.738263, 4.563037, 5.80094], [0.77895, 0.853085, 7.695501], [1.935595, 2.928783, 23.282805], [0.405286, 1.32396, 21.47662], [3.416079, 4.167165, 21.108324], [1.948797, 2.52464, 19.232781], [2.004989, 5.374923, 18.838889], [3.467749, 3.73665, 16.985102], [2.050127, 1.299204, 16.618262], [2.054768, 4.950149, 14.758418], [0.641249, 2.509654, 14.38593], [2.111509, 0.874696, 12.524026], [2.159493, 3.718775, 12.149787], [0.694214, 2.092522, 10.279105], [3.674218, 4.92926, 9.921006], [2.210418, 3.323434, 8.04187], [6.212636, 5.383836, 23.665425], [6.367788, 1.680272, 25.630406], [4.735488, 4.099903, 25.960561], [2.915401, 3.115184, 28.165763], [6.077117, 5.731767, 28.048531], [4.383714, 4.376364, 30.100703], [3.793233, 1.473584, 30.282184], [6.721796, 4.501319, 0.923485], [5.247337, 2.055031, 1.268861], [3.759434, 0.533756, 3.411536], [6.716543, 3.344018, 3.356498], [5.232668, 2.049596, 5.462061], [6.656563, 4.568275, 5.788516], [3.711298, 0.856031, 7.68932], [4.813251, 2.941291, 23.318701], [3.366508, 1.310683, 21.440482], [6.352805, 4.157721, 21.080583], [4.874369, 2.533065, 19.223123], [4.924494, 5.376295, 18.847309], [6.401075, 3.739805, 16.990295], [4.989918, 1.298684, 16.614543], [4.990199, 4.94988, 14.754723], [3.574732, 2.508707, 14.380492], [5.046766, 0.873149, 12.522018], [5.095088, 3.718976, 12.149637], [3.636069, 2.092086, 10.279376], [6.610771, 4.925803, 9.921868], [5.149148, 3.323896, 8.028793], [0.392898, 5.363791, 23.636566], [0.383446, 1.726347, 25.370409], [-1.20224, 4.272879, 26.030688], [6.038102, 2.937211, 28.113935], [0.521969, 5.611624, 28.035615], [-1.037473, 4.268983, 29.987149], [6.66367, 1.770702, 30.544475], [0.827562, 4.490695, 0.869883], [8.262011, 2.028727, 1.216584], [6.714991, 0.538124, 3.342854], [0.865605, 3.324797, 3.330617], [8.154701, 2.057204, 5.446926], [0.784509, 4.568189, 5.76077], [6.65075, 0.858859, 7.698932], [7.717783, 2.943532, 23.354821], [6.294812, 1.31526, 21.455313], [0.457977, 4.162539, 21.055641], [7.811476, 2.525925, 19.213803], [-0.941582, 5.378157, 18.851536], [0.529865, 3.739084, 16.996111], [7.921684, 1.298813, 16.611116], [-0.878564, 4.949966, 14.758396], [6.509208, 2.509192, 14.38267], [7.983195, 0.873897, 12.52295], [-0.77493, 3.718572, 12.154347], [6.572269, 2.091142, 10.282286], [0.735448, 4.931108, 9.924979], [-0.714268, 3.324587, 8.018522]]}, "relaxed_by_dft_angstrom": {"symbols": ["Ti", "Ti", "Ti", "Ti", "Ti", "Cr", "Ti", "Ti", "Ti", "Ti", "Ti", "Ti", "Ti", "Ti", "Ti", "Ti", "Ti", "Ti", "Ti", "Ti", "Ti", "Ti", "Ti", "Ti", "Ti", "Ti", "Ti", "Ti", "Ti", "Ti", "Ti", "Ti", "Ti", "Ti", "Ti", "Ti", "Ti", "Ti", "Ti", "Ti", "Ti", "Ti", "Ti", "Ti", "Ti", "Ti", "Ti", "Ti", "Ti", "Ti", "Ti", "Ti", "Ti", "Ti", "Ti", "Ti", "Ti", "Ti", "Ti", "Ti", "Ti", "Ti", "Ti", "Ti", "Ti", "Ti", "Ti", "Ti", "Ti", "Ti", "Ti", "Ti", "Ti", "Ti", "Ti", "Ti", "Ti", "Ti", "Ti", "Ti", "Ti", "Ti", "Ti", "Ti"], "cell": [[8.8053, 0.0, 0.0], [-1.46755, 5.287906, 0.0], [-0.073378, 0.969449, 31.313173]], "positions": [[3.458986, 5.400239, 23.652232], [3.472079, 1.696476, 25.558284], [1.975033, 4.180258, 25.838445], [0.51848, 2.959391, 27.957656], [3.424326, 5.754507, 27.925179], [1.941056, 4.248349, 30.058887], [0.576873, 1.751507, 30.357413], [3.616774, 4.554076, 0.993449], [2.179198, 2.044732, 1.239344], [0.692314, 0.528677, 3.388363], [3.615425, 3.315317, 3.381714], [2.139057, 2.053432, 5.493275], [3.592427, 4.556664, 5.808657], [0.65852, 0.850572, 7.708893], [2.000436, 2.936113, 23.287456], [0.532495, 1.320506, 21.422412], [3.492491, 4.156599, 21.067826], [2.016441, 2.533195, 19.206992], [2.030858, 5.375211, 18.831051], [3.504029, 3.739363, 16.978967], [2.054415, 1.296387, 16.608715], [2.053756, 4.949973, 14.74972], [0.604068, 2.507729, 14.377058], [2.07468, 0.872145, 12.523482], [2.091088, 3.716688, 12.152552], [0.622068, 2.089786, 10.289811], [3.57427, 4.927479, 9.93118], [2.107024, 3.320335, 8.048845], [6.391913, 5.390536, 23.643339], [6.399639, 1.701529, 25.547498], [4.921311, 4.206814, 25.887832], [3.412768, 2.952692, 28.002634], [6.39866, 5.755394, 27.972859], [4.853958, 4.305796, 30.106723], [3.522476, 1.68573, 30.353338], [6.515224, 4.520355, 0.966271], [5.089723, 2.013504, 1.306111], [3.593993, 0.514419, 3.396492], [6.560637, 3.327302, 3.385261], [5.072852, 2.048776, 5.480141], [6.529873, 4.554982, 5.812011], [3.58939, 0.851584, 7.705606], [4.926632, 2.930449, 23.322072], [3.474912, 1.31613, 21.422537], [6.415026, 4.160065, 21.062419], [4.953731, 2.528677, 19.198796], [4.96811, 5.373218, 18.838568], [6.436375, 3.741356, 16.976589], [4.990285, 1.296611, 16.602182], [4.991595, 4.947885, 14.747841], [3.537236, 2.508538, 14.381741], [5.00727, 0.873861, 12.524177], [5.023092, 3.717415, 12.151335], [3.558648, 2.08932, 10.286539], [6.508886, 4.926195, 9.928153], [5.041605, 3.319421, 8.044127], [0.525872, 5.40702, 23.649554], [0.511592, 1.691791, 25.545278], [-0.967071, 4.199974, 25.880361], [6.362957, 2.952924, 27.983613], [0.526422, 5.770995, 27.901696], [-0.925069, 4.282416, 30.094761], [6.453486, 1.799549, 30.392809], [0.608896, 4.584328, 0.998436], [8.028413, 1.993772, 1.288219], [6.54314, 0.521196, 3.413489], [0.684238, 3.313322, 3.374623], [8.012074, 2.047954, 5.482915], [0.65465, 4.557506, 5.800689], [6.524549, 0.852247, 7.705675], [7.882031, 2.930099, 23.315969], [6.404241, 1.327007, 21.431579], [0.540894, 4.157557, 21.070337], [7.888898, 2.529198, 19.20207], [-0.898305, 5.373348, 18.830003], [0.569807, 3.73675, 16.97437], [7.919404, 1.298693, 16.606218], [-0.880659, 4.950226, 14.753174], [6.476241, 2.50699, 14.379839], [7.942919, 0.872499, 12.520596], [-0.84699, 3.717665, 12.155587], [6.494318, 2.089449, 10.288243], [0.636726, 4.926882, 9.932894], [-0.823725, 3.318334, 8.043977]]}}, {"cell": "(10-11) twin boundary with one Cr", "site": "in place of one Ti, 0.6 Å from site 2, with like sites only 2.94 Å apart, 8 neighbours at 2.56–2.63 Å and the next at 3.25", "energy_from_the_grain_eV": 0.085, "dft_version": "0.2.0", "k_mesh": [4, 6, 1], "energy_eV": -211243.7855136281, "stress_GPa": [[2.0855, -0.1425, -0.1235], [-0.1425, 0.2421, 0.3446], [-0.1235, 0.3446, 0.1046]], "total_site_moment_bohr_magnetons": 0.0, "start_made_by": "relaxation in the learned potential PET-MAD", "start_angstrom": {"symbols": ["Ti", "Ti", "Ti", "Ti", "Ti", "Ti", "Ti", "Ti", "Ti", "Ti", "Ti", "Ti", "Ti", "Ti", "Ti", "Ti", "Ti", "Ti", "Ti", "Ti", "Ti", "Ti", "Ti", "Ti", "Ti", "Ti", "Ti", "Ti", "Ti", "Ti", "Ti", "Ti", "Ti", "Ti", "Ti", "Ti", "Ti", "Ti", "Ti", "Ti", "Ti", "Ti", "Ti", "Ti", "Ti", "Ti", "Ti", "Ti", "Ti", "Ti", "Ti", "Ti", "Ti", "Ti", "Ti", "Ti", "Ti", "Ti", "Ti", "Ti", "Ti", "Ti", "Ti", "Ti", "Ti", "Ti", "Cr", "Ti", "Ti", "Ti", "Ti", "Ti", "Ti", "Ti", "Ti", "Ti", "Ti", "Ti", "Ti", "Ti", "Ti", "Ti", "Ti", "Ti"], "cell": [[8.8053, 0.0, 0.0], [-1.46755, 5.287906, 0.0], [-0.073378, 0.969449, 31.313173]], "positions": [[3.481471, 5.424602, 23.654359], [3.490759, 1.713731, 25.578241], [2.019626, 4.221447, 25.886154], [0.536757, 2.961332, 27.999225], [3.484916, 5.75841, 28.002244], [1.985435, 4.252543, 30.107503], [0.562811, 1.730014, 30.4061], [3.521719, 4.535684, 0.993574], [2.140696, 2.017655, 1.326136], [0.637018, 0.702203, 3.391946], [3.698898, 3.298678, 3.387281], [2.115045, 2.070323, 5.445725], [3.502996, 4.541106, 5.806449], [0.622897, 0.825306, 7.685506], [2.020175, 2.95311, 23.323359], [0.553804, 1.345837, 21.426719], [3.490718, 4.180843, 21.071089], [2.024558, 2.550869, 19.196074], [2.028498, 5.392876, 18.829291], [3.498266, 3.7545, 16.964196], [2.035728, 1.309981, 16.592785], [2.040302, 4.958499, 14.72969], [0.573287, 2.515581, 14.359457], [2.047482, 0.875766, 12.507303], [2.052522, 3.715972, 12.126716], [0.579619, 2.080499, 10.263813], [3.519228, 4.927634, 9.874709], [2.023347, 3.301956, 8.02038], [6.418646, 5.424424, 23.652985], [6.417946, 1.713811, 25.565422], [4.946383, 4.227976, 25.880359], [3.480294, 2.963692, 28.012016], [6.4111, 5.751567, 27.994016], [4.938195, 4.239575, 30.142418], [3.443566, 1.734386, 30.428824], [6.45958, 4.511325, 0.979114], [5.104488, 2.044668, 1.437804], [3.530136, 0.431262, 3.430182], [7.179692, 3.298443, 3.400609], [5.103571, 2.073551, 5.355195], [6.445153, 4.512544, 5.849882], [3.502296, 0.844965, 7.638016], [4.952216, 2.953548, 23.321829], [3.486783, 1.346011, 21.425998], [6.425251, 4.181843, 21.06949], [4.960441, 2.551054, 19.19655], [4.964117, 5.393023, 18.828268], [6.432805, 3.754521, 16.961809], [4.970741, 1.30989, 16.595432], [4.971326, 4.958774, 14.728154], [3.512134, 2.514442, 14.362829], [4.972689, 0.874852, 12.487287], [4.978471, 3.721237, 12.123454], [3.518614, 2.086506, 10.241213], [6.450074, 4.917898, 9.885611], [4.97242, 3.294577, 7.996909], [0.549739, 5.423621, 23.663743], [0.540819, 1.716309, 25.565452], [-0.928994, 4.227946, 25.8806], [6.409129, 2.964048, 27.985183], [0.548636, 5.758502, 27.964668], [-0.897365, 4.266688, 30.103662], [6.421796, 1.737215, 30.384487], [0.554126, 4.454235, 1.197052], [7.953727, 1.961187, 1.259767], [6.588288, 0.373019, 3.428654], [1.134326, 3.274627, 3.407124], [7.969965, 1.987257, 5.509359], [0.51768, 4.494099, 5.613264], [6.465274, 0.853006, 7.675205], [7.888587, 2.95421, 23.319733], [6.422097, 1.347432, 21.425095], [0.556083, 4.181239, 21.073638], [7.895374, 2.55092, 19.196517], [-0.906081, 5.393119, 18.828046], [0.564271, 3.754122, 16.963696], [7.904915, 1.310786, 16.59273], [-0.89914, 4.95721, 14.731713], [6.442537, 2.514376, 14.355607], [7.916133, 0.872423, 12.496312], [-0.888154, 3.717685, 12.127717], [6.450902, 2.081571, 10.267524], [0.590679, 4.924951, 9.91419], [-0.848547, 3.304719, 8.029536]]}, "relaxed_by_dft_angstrom": {"symbols": ["Ti", "Ti", "Ti", "Ti", "Ti", "Ti", "Ti", "Ti", "Ti", "Ti", "Ti", "Ti", "Ti", "Ti", "Ti", "Ti", "Ti", "Ti", "Ti", "Ti", "Ti", "Ti", "Ti", "Ti", "Ti", "Ti", "Ti", "Ti", "Ti", "Ti", "Ti", "Ti", "Ti", "Ti", "Ti", "Ti", "Ti", "Ti", "Ti", "Ti", "Ti", "Ti", "Ti", "Ti", "Ti", "Ti", "Ti", "Ti", "Ti", "Ti", "Ti", "Ti", "Ti", "Ti", "Ti", "Ti", "Ti", "Ti", "Ti", "Ti", "Ti", "Ti", "Ti", "Ti", "Ti", "Ti", "Cr", "Ti", "Ti", "Ti", "Ti", "Ti", "Ti", "Ti", "Ti", "Ti", "Ti", "Ti", "Ti", "Ti", "Ti", "Ti", "Ti", "Ti"], "cell": [[8.8053, 0.0, 0.0], [-1.46755, 5.287906, 0.0], [-0.073378, 0.969449, 31.313173]], "positions": [[3.474456, 5.411123, 23.65178], [3.482839, 1.703646, 25.56875], [2.007966, 4.209055, 25.880115], [0.532447, 2.943775, 28.002706], [3.468613, 5.741179, 27.994205], [1.957051, 4.245936, 30.123648], [0.564365, 1.713295, 30.40184], [3.528145, 4.547781, 1.0029], [2.170495, 2.032837, 1.323204], [0.610482, 0.804001, 3.397798], [3.762562, 3.334043, 3.381969], [2.164878, 2.084443, 5.44241], [3.523582, 4.577116, 5.795182], [0.622559, 0.836951, 7.678077], [2.018544, 2.937036, 23.318892], [0.549723, 1.331208, 21.42746], [3.490461, 4.167385, 21.070376], [2.023679, 2.538625, 19.199074], [2.029487, 5.382633, 18.832561], [3.49533, 3.745156, 16.969661], [2.034092, 1.301307, 16.596038], [2.040363, 4.954916, 14.734812], [0.570305, 2.512835, 14.371546], [2.041316, 0.875708, 12.516336], [2.042366, 3.708534, 12.135737], [0.572521, 2.082931, 10.258877], [3.521961, 4.924157, 9.881069], [2.012651, 3.305709, 8.010435], [6.415262, 5.410635, 23.655126], [6.409039, 1.70629, 25.55665], [4.934671, 4.216688, 25.877656], [3.459555, 2.949418, 28.000851], [6.389181, 5.747442, 27.97651], [4.92119, 4.229832, 30.136858], [3.448542, 1.721611, 30.409298], [6.428339, 4.501537, 1.012337], [5.093881, 2.024453, 1.363902], [3.557367, 0.473697, 3.40839], [7.37802, 3.315256, 3.390344], [5.090199, 2.078103, 5.404077], [6.433388, 4.52638, 5.800472], [3.506336, 0.834043, 7.660486], [4.949122, 2.942493, 23.317858], [3.485173, 1.331243, 21.426892], [6.42617, 4.167601, 21.071924], [4.961057, 2.538805, 19.201226], [4.965177, 5.38086, 18.831085], [6.433086, 3.746008, 16.963688], [4.96921, 1.303097, 16.603023], [4.968865, 4.955157, 14.739837], [3.511326, 2.510362, 14.369522], [4.962699, 0.871571, 12.488702], [4.975454, 3.720543, 12.141393], [3.513482, 2.094657, 10.248612], [6.436442, 4.921463, 9.905874], [4.973605, 3.293928, 7.991043], [0.54317, 5.407373, 23.661937], [0.539622, 1.709938, 25.564491], [-0.938552, 4.217617, 25.887454], [6.388272, 2.957487, 27.980576], [0.540711, 5.73943, 27.963511], [-0.930122, 4.260843, 30.07315], [6.419957, 1.723233, 30.356984], [0.537069, 4.481748, 1.214378], [7.964538, 1.962673, 1.20256], [6.563763, 0.499596, 3.410118], [1.20273, 3.292665, 3.393608], [7.963012, 2.0054, 5.563774], [0.516801, 4.512009, 5.589548], [6.483987, 0.85548, 7.711011], [7.887373, 2.941182, 23.321894], [6.42033, 1.331587, 21.428848], [0.555803, 4.167024, 21.073399], [7.893404, 2.537918, 19.200245], [-0.906154, 5.381129, 18.831764], [0.564397, 3.746403, 16.970191], [7.906253, 1.303882, 16.598346], [-0.904809, 4.952541, 14.735217], [6.437486, 2.507284, 14.358167], [7.916072, 0.878156, 12.5018], [-0.88705, 3.718685, 12.130771], [6.438512, 2.091968, 10.279667], [0.596413, 4.927717, 9.931228], [-0.867556, 3.326389, 8.052242]]}}, {"cell": "(10-11) twin boundary with one Cr", "site": "in place of one Ti, 0.4 Å from site 3, with like sites only 2.87 Å apart, 14 neighbours at 2.67–3.57 Å and the next at 4.43, +3.0 µB", "energy_from_the_grain_eV": 0.2, "dft_version": "0.2.0", "k_mesh": [4, 6, 1], "energy_eV": -211243.67820562905, "stress_GPa": [[1.4633, -0.2592, -1.3555], [-0.2592, 0.0071, 0.0435], [-1.3555, 0.0435, -0.1315]], "total_site_moment_bohr_magnetons": 0.53, "start_made_by": "relaxation in the learned potential PET-MAD", "start_angstrom": {"symbols": ["Ti", "Ti", "Ti", "Ti", "Ti", "Ti", "Ti", "Ti", "Ti", "Ti", "Ti", "Ti", "Ti", "Ti", "Ti", "Ti", "Ti", "Ti", "Ti", "Ti", "Ti", "Ti", "Ti", "Ti", "Ti", "Ti", "Ti", "Ti", "Ti", "Ti", "Ti", "Ti", "Ti", "Ti", "Ti", "Cr", "Ti", "Ti", "Ti", "Ti", "Ti", "Ti", "Ti", "Ti", "Ti", "Ti", "Ti", "Ti", "Ti", "Ti", "Ti", "Ti", "Ti", "Ti", "Ti", "Ti", "Ti", "Ti", "Ti", "Ti", "Ti", "Ti", "Ti", "Ti", "Ti", "Ti", "Ti", "Ti", "Ti", "Ti", "Ti", "Ti", "Ti", "Ti", "Ti", "Ti", "Ti", "Ti", "Ti", "Ti", "Ti", "Ti", "Ti", "Ti"], "cell": [[8.8053, 0.0, 0.0], [-1.46755, 5.287906, 0.0], [-0.073378, 0.969449, 31.313173]], "positions": [[3.222329, 5.364029, 23.66009], [3.184063, 1.644048, 25.572219], [1.686013, 4.154184, 25.866887], [0.181247, 2.907884, 27.999187], [3.090284, 5.67849, 27.990548], [1.596943, 4.136085, 30.343059], [0.137056, 1.675666, 30.215317], [3.314868, 4.577191, 1.079285], [2.708517, 1.75874, 1.410065], [1.060463, 0.535668, 3.530105], [4.101763, 3.299424, 3.328506], [2.51599, 2.165839, 5.43617], [3.956094, 4.601257, 5.859078], [0.965215, 0.945397, 7.633696], [1.800354, 2.901358, 23.315881], [0.349202, 1.305271, 21.426176], [3.356264, 4.146924, 21.071462], [1.899425, 2.529692, 19.200597], [1.980304, 5.379308, 18.826814], [3.453153, 3.755679, 16.96617], [2.07336, 1.318008, 16.592795], [2.076047, 4.980741, 14.732139], [0.699619, 2.544928, 14.361183], [2.168356, 0.918996, 12.500617], [2.257024, 3.771492, 12.116694], [0.786506, 2.147471, 10.258666], [3.818658, 4.998745, 9.890272], [2.354791, 3.374273, 8.052887], [6.150167, 5.360884, 23.672952], [6.124959, 1.638706, 25.582223], [4.615864, 4.133287, 25.904983], [3.066287, 2.900426, 28.025615], [6.080617, 5.638988, 27.925354], [4.522229, 4.135198, 30.113809], [3.124702, 1.631858, 30.30148], [6.084439, 4.640509, 0.987567], [5.586607, 2.177727, 1.249572], [3.995105, 0.476796, 3.662035], [7.071705, 3.454297, 3.170274], [5.494013, 2.136344, 5.459121], [6.815003, 4.608033, 5.803629], [3.90102, 0.936073, 7.643677], [4.738703, 2.897351, 23.334346], [3.289547, 1.307591, 21.4286], [6.287482, 4.145461, 21.077478], [4.834118, 2.531584, 19.198188], [4.91447, 5.379084, 18.828239], [6.388, 3.755776, 16.965885], [5.00681, 1.318498, 16.590096], [5.01295, 4.98037, 14.735578], [3.632036, 2.545573, 14.355765], [5.103571, 0.91647, 12.505845], [5.192751, 3.772954, 12.123875], [3.73432, 2.143068, 10.268234], [6.761287, 4.99297, 9.899077], [5.297718, 3.375688, 8.053083], [0.281302, 5.368067, 23.64508], [0.274992, 1.636488, 25.573546], [-1.228822, 4.133749, 25.874784], [6.069949, 2.853948, 28.049252], [0.192171, 5.649772, 28.013325], [-1.450785, 4.206278, 30.257009], [6.133519, 1.574629, 30.430277], [-0.004763, 4.606394, 0.953688], [8.447015, 1.731732, 1.318147], [6.815816, 0.522781, 3.359178], [1.209946, 3.405489, 3.142017], [8.357413, 2.159119, 5.37783], [0.947591, 4.58751, 5.810576], [6.853845, 0.936712, 7.685679], [7.674745, 2.895625, 23.318326], [6.220672, 1.306338, 21.431405], [0.41968, 4.146813, 21.062896], [7.766087, 2.53166, 19.199995], [-0.959104, 5.37936, 18.824801], [0.519335, 3.755087, 16.970089], [7.941065, 1.318989, 16.59213], [-0.85646, 4.981101, 14.739049], [6.568498, 2.545507, 14.356283], [8.04458, 0.917976, 12.508298], [-0.671619, 3.77063, 12.131199], [6.673825, 2.146018, 10.28508], [0.876868, 5.002413, 9.883446], [-0.583337, 3.385383, 8.011494]]}, "relaxed_by_dft_angstrom": {"symbols": ["Ti", "Ti", "Ti", "Ti", "Ti", "Ti", "Ti", "Ti", "Ti", "Ti", "Ti", "Ti", "Ti", "Ti", "Ti", "Ti", "Ti", "Ti", "Ti", "Ti", "Ti", "Ti", "Ti", "Ti", "Ti", "Ti", "Ti", "Ti", "Ti", "Ti", "Ti", "Ti", "Ti", "Ti", "Ti", "Cr", "Ti", "Ti", "Ti", "Ti", "Ti", "Ti", "Ti", "Ti", "Ti", "Ti", "Ti", "Ti", "Ti", "Ti", "Ti", "Ti", "Ti", "Ti", "Ti", "Ti", "Ti", "Ti", "Ti", "Ti", "Ti", "Ti", "Ti", "Ti", "Ti", "Ti", "Ti", "Ti", "Ti", "Ti", "Ti", "Ti", "Ti", "Ti", "Ti", "Ti", "Ti", "Ti", "Ti", "Ti", "Ti", "Ti", "Ti", "Ti"], "cell": [[8.8053, 0.0, 0.0], [-1.46755, 5.287906, 0.0], [-0.073378, 0.969449, 31.313173]], "positions": [[3.260707, 5.377946, 23.643866], [3.246674, 1.656717, 25.560217], [1.724567, 4.169009, 25.864866], [0.198994, 2.913173, 27.980183], [3.16611, 5.671562, 27.964055], [1.60559, 4.136811, 30.228061], [0.215331, 1.615351, 30.240718], [3.211341, 4.55008, 0.995306], [2.531857, 1.852752, 1.454242], [0.920791, 0.560506, 3.510664], [4.057494, 3.351164, 3.315569], [2.440794, 2.138742, 5.441251], [3.845111, 4.601358, 5.823792], [0.899223, 0.927138, 7.679547], [1.853537, 2.909124, 23.314273], [0.395342, 1.31394, 21.421678], [3.395969, 4.150613, 21.068043], [1.938759, 2.536336, 19.194378], [2.009605, 5.380996, 18.830442], [3.4836, 3.759455, 16.965559], [2.08624, 1.318332, 16.600026], [2.092586, 4.982886, 14.738033], [0.695921, 2.541988, 14.370864], [2.167592, 0.918372, 12.506152], [2.234652, 3.766059, 12.139828], [0.775158, 2.143383, 10.275597], [3.771439, 4.988793, 9.91072], [2.31232, 3.373419, 8.03805], [6.193073, 5.375661, 23.654952], [6.180774, 1.656757, 25.560989], [4.646124, 4.159766, 25.872907], [3.12344, 2.897305, 27.996382], [6.116668, 5.660838, 27.899994], [4.572047, 4.131058, 30.149356], [3.207386, 1.607527, 30.302307], [6.11508, 4.588417, 1.011896], [5.445599, 1.926464, 1.313012], [3.909283, 0.535684, 3.563017], [6.984792, 3.380659, 3.232955], [5.39282, 2.135369, 5.469916], [6.768477, 4.600887, 5.786494], [3.84047, 0.927625, 7.680627], [4.786753, 2.908597, 23.317152], [3.330527, 1.314768, 21.420275], [6.331423, 4.149451, 21.071876], [4.873992, 2.536919, 19.194963], [4.944233, 5.380746, 18.830817], [6.418829, 3.75974, 16.966072], [5.021343, 1.318304, 16.599573], [5.027449, 4.982958, 14.738033], [3.629699, 2.541938, 14.368167], [5.105289, 0.917307, 12.509136], [5.171268, 3.764406, 12.139386], [3.707571, 2.143437, 10.277928], [6.709068, 4.988442, 9.922148], [5.254612, 3.371639, 8.051907], [0.324128, 5.377501, 23.639999], [0.327001, 1.65815, 25.555282], [-1.202827, 4.163527, 25.862623], [6.081525, 2.889541, 28.003971], [0.247988, 5.668758, 27.975545], [-1.352982, 4.165215, 30.189216], [6.188259, 1.576608, 30.300985], [0.212347, 4.59226, 0.96015], [8.391205, 1.86036, 1.311497], [6.790298, 0.56239, 3.477133], [1.070857, 3.390346, 3.298391], [8.306638, 2.134375, 5.454347], [0.890942, 4.599132, 5.826823], [6.784603, 0.917015, 7.690209], [7.722362, 2.905525, 23.31257], [6.265092, 1.312922, 21.421062], [0.462572, 4.150058, 21.06523], [7.807473, 2.537271, 19.195808], [-0.92766, 5.380883, 18.831082], [0.548415, 3.75973, 16.967271], [7.956478, 1.318466, 16.599514], [-0.840485, 4.983209, 14.73898], [6.564436, 2.543087, 14.369989], [8.038957, 0.918467, 12.513882], [-0.698084, 3.764714, 12.14168], [6.647314, 2.143669, 10.278918], [0.838195, 4.986075, 9.906913], [-0.636024, 3.375991, 8.040735]]}}, {"cell": "clean Σ7(0001) twist boundary", "k_mesh": [5, 5, 1], "energy_eV": -210364.32520815844, "stress_GPa": [[0.4088, 0.0046, 0.0438], [0.0046, 0.4026, -0.0083], [0.0438, -0.0083, -0.0734]], "total_site_moment_bohr_magnetons": 0.0, "start_made_by": "relaxation in the learned potential PET-MAD", "start_angstrom": {"symbols": ["Ti", "Ti", "Ti", "Ti", "Ti", "Ti", "Ti", "Ti", "Ti", "Ti", "Ti", "Ti", "Ti", "Ti", "Ti", "Ti", "Ti", "Ti", "Ti", "Ti", "Ti", "Ti", "Ti", "Ti", "Ti", "Ti", "Ti", "Ti", "Ti", "Ti", "Ti", "Ti", "Ti", "Ti", "Ti", "Ti", "Ti", "Ti", "Ti", "Ti", "Ti", "Ti", "Ti", "Ti", "Ti", "Ti", "Ti", "Ti", "Ti", "Ti", "Ti", "Ti", "Ti", "Ti", "Ti", "Ti", "Ti", "Ti", "Ti", "Ti", "Ti", "Ti", "Ti", "Ti", "Ti", "Ti", "Ti", "Ti", "Ti", "Ti", "Ti", "Ti", "Ti", "Ti", "Ti", "Ti", "Ti", "Ti", "Ti", "Ti", "Ti", "Ti", "Ti", "Ti"], "cell": [[7.33775, 2.541871, 0.0], [1.46755, 7.625613, 0.0], [-0.807153, 4.109358, 27.962689]], "positions": [[0.026623, 4.550749, 22.176398], [5.825414, 6.242931, 24.492771], [1.443164, 7.153359, 22.154396], [-0.039264, 6.23098, 24.472934], [2.839313, 9.519885, 22.172895], [1.373653, 8.772107, 24.494245], [2.772875, 4.527202, 22.146873], [2.87773, 11.276286, 24.491378], [4.385766, 6.988224, 22.151148], [2.867953, 6.221687, 24.470263], [5.801226, 9.612466, 22.259482], [4.328165, 8.735731, 24.47146], [7.204472, 12.22364, 22.175711], [5.783534, 11.327519, 24.471704], [-0.05712, 4.52746, 26.816563], [8.087363, 9.731562, 1.180415], [1.414667, 7.071048, 26.822029], [0.752149, 2.10999, 1.174958], [2.874695, 9.606024, 26.821847], [2.220345, 4.650887, 1.187647], [4.339095, 12.153985, 26.8162], [3.68633, 7.198532, 1.180938], [4.343913, 7.060491, 26.81604], [3.691148, 2.105037, 1.180778], [5.809898, 9.608135, 26.809331], [5.155548, 4.652999, 1.175131], [7.278094, 12.149033, 26.82202], [6.615577, 7.187975, 1.174949], [2.20483, 8.016091, 3.504207], [8.003621, 9.708273, 5.82058], [2.246709, 2.931503, 3.525274], [0.825771, 2.035382, 5.821267], [3.702078, 5.523291, 3.525518], [2.229017, 4.646557, 5.737496], [5.16229, 8.037336, 3.526715], [3.644477, 7.270799, 5.84583], [5.152513, 2.982736, 3.5056], [5.257368, 9.73182, 5.850105], [6.65659, 5.486916, 3.502733], [5.19093, 4.739137, 5.824083], [8.069507, 8.028043, 3.524044], [6.587079, 7.105664, 5.842582], [1.187914, 5.883676, 19.805427], [6.852117, 8.249996, 17.506863], [4.00826, 4.930708, 19.802612], [2.271343, 4.645324, 17.484077], [0.864103, 8.848567, 19.831449], [6.462654, 11.196822, 17.506618], [3.422934, 7.851151, 19.801925], [1.804136, 7.528878, 17.486944], [6.150036, 6.64869, 19.827175], [4.536603, 6.490963, 17.485551], [3.073543, 10.793614, 19.823926], [-0.062819, 2.831692, 17.508059], [5.809677, 9.610839, 19.71884], [4.107738, 9.386911, 17.505388], [1.18703, 5.976793, 15.156475], [6.843214, 8.282229, 12.840503], [3.912207, 4.888755, 15.156302], [2.230226, 4.648986, 12.827987], [8.110665, 11.428146, 15.162122], [6.428339, 11.178031, 12.840684], [3.492051, 7.798444, 15.161759], [1.814521, 7.558761, 12.834696], [6.215722, 6.700261, 15.162282], [4.538192, 6.460579, 12.835219], [1.601905, 3.080992, 15.156294], [-0.080422, 2.830876, 12.834856], [5.800017, 9.610037, 15.168991], [4.118037, 9.370268, 12.840676], [1.178126, 6.009026, 10.490115], [6.842329, 8.375347, 8.191551], [3.922505, 4.872112, 10.49159], [2.220566, 4.648183, 8.278138], [8.093062, 11.42733, 10.488919], [4.9567, 3.465408, 8.173052], [3.493641, 7.768059, 10.511427], [1.880207, 7.610332, 8.169803], [6.226108, 6.730145, 10.510034], [4.607309, 6.407872, 8.195053], [1.567589, 3.0622, 10.49036], [7.16614, 5.410455, 8.165529], [5.7589, 9.613698, 10.512901], [4.021983, 9.328314, 8.194366]]}, "relaxed_by_dft_angstrom": {"symbols": ["Ti", "Ti", "Ti", "Ti", "Ti", "Ti", "Ti", "Ti", "Ti", "Ti", "Ti", "Ti", "Ti", "Ti", "Ti", "Ti", "Ti", "Ti", "Ti", "Ti", "Ti", "Ti", "Ti", "Ti", "Ti", "Ti", "Ti", "Ti", "Ti", "Ti", "Ti", "Ti", "Ti", "Ti", "Ti", "Ti", "Ti", "Ti", "Ti", "Ti", "Ti", "Ti", "Ti", "Ti", "Ti", "Ti", "Ti", "Ti", "Ti", "Ti", "Ti", "Ti", "Ti", "Ti", "Ti", "Ti", "Ti", "Ti", "Ti", "Ti", "Ti", "Ti", "Ti", "Ti", "Ti", "Ti", "Ti", "Ti", "Ti", "Ti", "Ti", "Ti", "Ti", "Ti", "Ti", "Ti", "Ti", "Ti", "Ti", "Ti", "Ti", "Ti", "Ti", "Ti"], "cell": [[7.33775, 2.541871, 0.0], [1.46755, 7.625613, 0.0], [-0.807153, 4.109358, 27.962689]], "positions": [[0.007538, 4.531087, 22.194856], [5.830472, 6.239214, 24.503041], [1.451933, 7.139139, 22.212168], [-0.025719, 6.205534, 24.46635], [2.840224, 9.545436, 22.193443], [1.378052, 8.770845, 24.504069], [2.784829, 4.533236, 22.210653], [2.882158, 11.272352, 24.502992], [4.376082, 6.989799, 22.211891], [2.869798, 6.218972, 24.490351], [5.806058, 9.609981, 22.290383], [4.308313, 8.737464, 24.465899], [7.233891, 12.211301, 22.194242], [5.804477, 11.345759, 24.466899], [-0.050602, 4.526741, 26.825124], [8.080845, 9.732282, 1.171854], [1.408092, 7.073894, 26.839852], [0.749481, 2.105907, 1.159146], [2.868053, 9.599207, 26.83786], [2.221505, 4.652288, 1.194995], [4.342495, 12.149384, 26.834923], [3.684075, 7.195319, 1.170644], [4.346168, 7.063703, 26.826334], [3.687748, 2.109639, 1.162055], [5.808738, 9.606734, 26.801983], [5.16219, 4.659815, 1.159118], [7.280762, 12.153115, 26.837832], [6.622151, 7.185128, 1.157126], [2.199771, 8.019809, 3.493937], [8.022705, 9.727936, 5.802122], [2.225766, 2.913264, 3.530079], [0.796352, 2.047722, 5.802736], [3.72193, 5.521559, 3.531079], [2.224185, 4.649041, 5.706595], [5.160445, 8.040051, 3.506627], [3.654161, 7.269223, 5.785087], [5.148085, 2.986671, 3.493986], [5.245414, 9.725786, 5.786325], [6.652191, 5.488178, 3.492909], [5.190019, 4.713587, 5.803535], [8.055962, 8.053489, 3.530628], [6.578311, 7.119883, 5.78481], [1.196551, 5.907739, 19.784879], [6.871194, 8.244237, 17.512423], [3.976363, 4.930169, 19.78408], [2.26679, 4.645786, 17.474254], [0.855242, 8.858607, 19.767669], [6.449977, 11.221532, 17.511423], [3.433357, 7.825809, 19.783466], [1.798564, 7.526868, 17.47533], [6.159613, 6.646559, 19.766432], [4.530526, 6.489388, 17.475281], [3.060123, 10.783664, 19.766154], [-0.06554, 2.829856, 17.487971], [5.804268, 9.610326, 19.68794], [4.085717, 9.368309, 17.511972], [1.190667, 5.967999, 15.140462], [6.839576, 8.291023, 12.856516], [3.911244, 4.893536, 15.140491], [2.229669, 4.650717, 12.820639], [8.1058, 11.425136, 15.143399], [6.421177, 11.177827, 12.858508], [3.485732, 7.800195, 15.153199], [1.815423, 7.554941, 12.844989], [6.21482, 6.704081, 15.151989], [4.544511, 6.458828, 12.843779], [1.609066, 3.081195, 15.13847], [-0.075557, 2.833887, 12.853579], [5.800575, 9.608305, 15.176339], [4.118999, 9.365486, 12.856487], [1.159049, 6.014785, 10.484555], [6.833692, 8.351283, 8.212099], [3.944527, 4.890713, 10.485006], [2.225975, 4.648697, 8.309038], [8.095783, 11.429166, 10.509007], [4.970121, 3.475358, 8.230824], [3.499718, 7.769634, 10.521697], [1.87063, 7.612464, 8.230546], [6.23168, 6.732154, 10.521648], [4.596886, 6.433213, 8.213512], [1.580266, 3.03749, 10.485555], [7.175001, 5.400415, 8.229309], [5.763454, 9.613237, 10.522724], [4.05388, 9.328853, 8.212898]]}}, {"cell": "Σ7(0001) twist boundary with one Cr", "site": "in place of one Ti, 0.1 Å from site 3, with like sites only 2.95 Å apart, 12 neighbours at 2.66–3.23 Å and the next at 3.81, +3.1 µB", "energy_from_the_grain_eV": -0.221, "dft_version": "0.2.0", "k_mesh": [5, 5, 1], "energy_eV": -211242.28259814333, "stress_GPa": [[0.4424, 0.0231, -0.0447], [0.0231, 0.5992, -0.0462], [-0.0447, -0.0462, 0.0388]], "total_site_moment_bohr_magnetons": 1.56, "start_made_by": "relaxation in the learned potential PET-MAD", "start_angstrom": {"symbols": ["Ti", "Ti", "Ti", "Ti", "Ti", "Ti", "Ti", "Ti", "Ti", "Ti", "Ti", "Ti", "Ti", "Ti", "Ti", "Ti", "Ti", "Ti", "Ti", "Ti", "Ti", "Ti", "Ti", "Ti", "Ti", "Ti", "Ti", "Ti", "Ti", "Ti", "Ti", "Ti", "Ti", "Ti", "Ti", "Ti", "Ti", "Ti", "Ti", "Ti", "Ti", "Ti", "Ti", "Ti", "Ti", "Ti", "Ti", "Ti", "Ti", "Ti", "Ti", "Ti", "Ti", "Ti", "Ti", "Ti", "Ti", "Ti", "Ti", "Ti", "Ti", "Ti", "Ti", "Ti", "Ti", "Ti", "Ti", "Ti", "Ti", "Ti", "Ti", "Cr", "Ti", "Ti", "Ti", "Ti", "Ti", "Ti", "Ti", "Ti", "Ti", "Ti", "Ti", "Ti"], "cell": [[7.33775, 2.541871, 0.0], [1.46755, 7.625613, 0.0], [-0.807153, 4.109358, 27.962689]], "positions": [[-0.014353, 4.560807, 22.212223], [5.808264, 6.266575, 24.51631], [1.425199, 7.152747, 22.229716], [-0.055003, 6.238405, 24.481811], [2.815173, 9.565007, 22.192069], [1.356412, 8.801979, 24.517676], [2.762776, 4.556233, 22.201918], [2.862676, 11.303205, 24.511308], [4.359746, 7.004649, 22.219762], [2.847187, 6.245212, 24.502478], [5.781956, 9.636546, 22.29652], [4.282461, 8.76621, 24.474534], [7.219641, 12.23078, 22.194727], [5.781277, 11.37652, 24.479201], [-0.070542, 4.56026, 26.843988], [8.061473, 9.769193, 1.193252], [1.386808, 7.106296, 26.857139], [0.711299, 2.146162, 1.178552], [2.843304, 9.636932, 26.852126], [2.194108, 4.698094, 1.211131], [4.322965, 12.183737, 26.853315], [3.6644, 7.245048, 1.196737], [4.323866, 7.103702, 26.840878], [3.670597, 2.149757, 1.178003], [5.783582, 9.644427, 26.822038], [5.141979, 4.708112, 1.183562], [7.253333, 12.184531, 26.852773], [6.601211, 7.226961, 1.209299], [2.169759, 8.064018, 3.522992], [8.002873, 9.760839, 5.870131], [2.195815, 2.951651, 3.526086], [0.799101, 2.075298, 5.807091], [3.692251, 5.543603, 3.542424], [2.161309, 4.685879, 5.707574], [5.147444, 8.075285, 3.551755], [3.627485, 7.255426, 5.797738], [5.148912, 3.04009, 3.506052], [5.187728, 9.826428, 5.724377], [6.632483, 5.56567, 3.552619], [5.176853, 4.759758, 5.83583], [8.017556, 8.109887, 3.564988], [6.514454, 7.249602, 6.05562], [1.213915, 5.900716, 19.791364], [6.882639, 8.222943, 17.511393], [3.987348, 4.914369, 19.776602], [2.273415, 4.62991, 17.463216], [0.860552, 8.849373, 19.770033], [6.457329, 11.201244, 17.502024], [3.440623, 7.819158, 19.773818], [1.807234, 7.510411, 17.46884], [6.170357, 6.625983, 19.775916], [4.53925, 6.474359, 17.470615], [3.078632, 10.767889, 19.747032], [-0.058953, 2.809576, 17.481208], [5.818926, 9.5908, 19.684939], [4.095655, 9.350883, 17.501934], [1.204323, 5.945918, 15.124224], [6.851738, 8.257622, 12.854972], [3.919647, 4.871628, 15.126845], [2.242828, 4.627992, 12.790713], [8.11828, 11.401932, 15.1272], [6.426564, 11.14473, 12.837643], [3.497242, 7.778029, 15.136977], [1.821895, 7.515085, 12.827483], [6.225945, 6.676194, 15.143405], [4.568274, 6.415367, 12.82611], [1.621583, 3.062594, 15.118196], [-0.053437, 2.801895, 12.832404], [5.811073, 9.585518, 15.167842], [4.135074, 9.337498, 12.835142], [1.142172, 5.975897, 10.409329], [7.028669, 8.266453, 8.308633], [3.97402, 4.840384, 10.46733], [2.281813, 4.566911, 8.270621], [8.112906, 11.411103, 10.497043], [5.076815, 3.295296, 8.203821], [3.502092, 7.721183, 10.532203], [1.951484, 7.545932, 8.243496], [6.26765, 6.732934, 10.490771], [4.652831, 6.390954, 8.210183], [1.62787, 2.978264, 10.448043], [7.246921, 5.380747, 8.239631], [5.810482, 9.54061, 10.505669], [4.233397, 9.176789, 8.191773]]}, "relaxed_by_dft_angstrom": {"symbols": ["Ti", "Ti", "Ti", "Ti", "Ti", "Ti", "Ti", "Ti", "Ti", "Ti", "Ti", "Ti", "Ti", "Ti", "Ti", "Ti", "Ti", "Ti", "Ti", "Ti", "Ti", "Ti", "Ti", "Ti", "Ti", "Ti", "Ti", "Ti", "Ti", "Ti", "Ti", "Ti", "Ti", "Ti", "Ti", "Ti", "Ti", "Ti", "Ti", "Ti", "Ti", "Ti", "Ti", "Ti", "Ti", "Ti", "Ti", "Ti", "Ti", "Ti", "Ti", "Ti", "Ti", "Ti", "Ti", "Ti", "Ti", "Ti", "Ti", "Ti", "Ti", "Ti", "Ti", "Ti", "Ti", "Ti", "Ti", "Ti", "Ti", "Ti", "Ti", "Cr", "Ti", "Ti", "Ti", "Ti", "Ti", "Ti", "Ti", "Ti", "Ti", "Ti", "Ti", "Ti"], "cell": [[7.33775, 2.541871, 0.0], [1.46755, 7.625613, 0.0], [-0.807153, 4.109358, 27.962689]], "positions": [[-0.008671, 4.553021, 22.205804], [5.812816, 6.257675, 24.511147], [1.434244, 7.148636, 22.224213], [-0.046727, 6.227874, 24.477441], [2.825338, 9.56247, 22.194023], [1.363328, 8.79152, 24.511214], [2.770764, 4.551272, 22.208719], [2.866717, 11.294037, 24.504852], [4.360964, 7.003032, 22.223989], [2.853124, 6.234657, 24.49537], [5.788701, 9.627999, 22.295269], [4.290459, 8.757071, 24.473955], [7.223519, 12.223086, 22.19597], [5.786717, 11.363748, 24.475455], [-0.07147, 4.545611, 26.832215], [8.059364, 9.741773, 1.184821], [1.38919, 7.091019, 26.846852], [0.716914, 2.128483, 1.172481], [2.847404, 9.6222, 26.845261], [2.191014, 4.664856, 1.197024], [4.322658, 12.168999, 26.843007], [3.660813, 7.223384, 1.181609], [4.326336, 7.084241, 26.836831], [3.664436, 2.127183, 1.180075], [5.786929, 9.630013, 26.81472], [5.144643, 4.676665, 1.170295], [7.258134, 12.170781, 26.845285], [6.596891, 7.206541, 1.178461], [2.15623, 8.052198, 3.489361], [7.996311, 9.736601, 5.822877], [2.198283, 2.908631, 3.531563], [0.753221, 2.06299, 5.839645], [3.673378, 5.516492, 3.508741], [2.206416, 4.631121, 5.713912], [5.155902, 8.048538, 3.531789], [3.600747, 7.235722, 5.746761], [5.117489, 2.997451, 3.500227], [5.207586, 9.729848, 5.810877], [6.622443, 5.529252, 3.527571], [5.147367, 4.743892, 5.799829], [8.028422, 8.060388, 3.554975], [6.554153, 7.144042, 5.902435], [1.212664, 5.897621, 19.796162], [6.888139, 8.226682, 17.512705], [3.990719, 4.907722, 19.783631], [2.28296, 4.63081, 17.474821], [0.864633, 8.845908, 19.774338], [6.468674, 11.196001, 17.511066], [3.449044, 7.812968, 19.786933], [1.817442, 7.511819, 17.480654], [6.174667, 6.627355, 19.773566], [4.552248, 6.471774, 17.481469], [3.075056, 10.765368, 19.758453], [-0.051453, 2.813403, 17.492932], [5.820412, 9.590828, 19.694145], [4.106905, 9.352237, 17.512387], [1.209308, 5.953382, 15.149755], [6.87101, 8.269089, 12.825545], [3.937784, 4.874459, 15.145735], [2.273622, 4.641003, 12.826562], [8.129818, 11.411835, 15.142094], [6.439695, 11.155238, 12.854027], [3.506159, 7.774513, 15.158101], [1.835644, 7.539419, 12.840615], [6.238889, 6.690443, 15.151477], [4.577807, 6.437815, 12.833524], [1.629986, 3.062824, 15.136688], [-0.056514, 2.827158, 12.84367], [5.825419, 9.587321, 15.177563], [4.149061, 9.335279, 12.862117], [1.195061, 5.961875, 10.505652], [6.936456, 8.412658, 8.205079], [4.000804, 4.882695, 10.47107], [2.288061, 4.611366, 8.30615], [8.122932, 11.407985, 10.509668], [5.009218, 3.470269, 8.194036], [3.497675, 7.739548, 10.541301], [1.898761, 7.597154, 8.200665], [6.251264, 6.759155, 10.502048], [4.62084, 6.476424, 8.171753], [1.645705, 3.015454, 10.521349], [7.251887, 5.419668, 8.272633], [5.808163, 9.592115, 10.530643], [4.08377, 9.31294, 8.235256]]}}, {"cell": "Σ7(0001) twist boundary with one Cr", "site": "in place of one Ti, 0.1 Å from site 3, with like sites only 2.95 Å apart, 12 neighbours at 2.65–3.24 Å and the next at 3.81, +3.1 µB", "energy_from_the_grain_eV": -0.215, "dft_version": "0.2.0", "k_mesh": [5, 5, 1], "energy_eV": -211242.27645308402, "stress_GPa": [[0.5151, -0.0747, 0.0162], [-0.0747, 0.4716, 0.1002], [0.0162, 0.1002, 0.0155]], "total_site_moment_bohr_magnetons": 1.44, "start_made_by": "relaxation in the learned potential PET-MAD", "start_angstrom": {"symbols": ["Ti", "Ti", "Ti", "Ti", "Ti", "Ti", "Ti", "Ti", "Ti", "Ti", "Ti", "Ti", "Ti", "Ti", "Ti", "Ti", "Ti", "Ti", "Ti", "Ti", "Ti", "Ti", "Ti", "Ti", "Ti", "Ti", "Ti", "Ti", "Ti", "Ti", "Ti", "Ti", "Ti", "Ti", "Ti", "Ti", "Ti", "Ti", "Ti", "Ti", "Ti", "Ti", "Ti", "Ti", "Ti", "Ti", "Ti", "Ti", "Cr", "Ti", "Ti", "Ti", "Ti", "Ti", "Ti", "Ti", "Ti", "Ti", "Ti", "Ti", "Ti", "Ti", "Ti", "Ti", "Ti", "Ti", "Ti", "Ti", "Ti", "Ti", "Ti", "Ti", "Ti", "Ti", "Ti", "Ti", "Ti", "Ti", "Ti", "Ti", "Ti", "Ti", "Ti", "Ti"], "cell": [[7.33775, 2.541871, 0.0], [1.46755, 7.625613, 0.0], [-0.807153, 4.109358, 27.962689]], "positions": [[-0.0713, 4.6165, 22.229428], [5.694619, 6.310472, 24.450354], [1.270106, 7.164654, 22.299743], [-0.137879, 6.252064, 24.501065], [2.720113, 9.61248, 22.194142], [1.278775, 8.843227, 24.525661], [2.732648, 4.525758, 22.193327], [2.774056, 11.325112, 24.492624], [4.172702, 7.043073, 21.892311], [2.78596, 6.266888, 24.44894], [5.687064, 9.628508, 22.3029], [4.182613, 8.772923, 24.432932], [7.14861, 12.252899, 22.176815], [5.712788, 11.37168, 24.476199], [-0.150152, 4.549531, 26.824056], [8.00346, 9.767556, 1.167151], [1.325229, 7.115398, 26.8421], [0.675283, 2.13945, 1.159135], [2.788264, 9.643206, 26.838525], [2.13873, 4.692738, 1.194267], [4.247291, 12.201249, 26.823151], [3.610424, 7.234809, 1.166399], [4.254517, 7.108629, 26.778912], [3.616192, 2.149989, 1.153827], [5.7104, 9.646323, 26.804854], [5.087413, 4.691515, 1.154548], [7.182692, 12.20137, 26.82623], [6.544667, 7.220147, 1.160894], [2.142283, 8.044611, 3.497699], [7.988695, 9.760082, 5.825088], [2.1676, 2.941345, 3.530643], [0.759761, 2.062547, 5.802298], [3.657565, 5.543694, 3.527381], [2.166611, 4.672668, 5.710917], [5.101754, 8.064361, 3.5089], [3.619066, 7.272414, 5.792743], [5.096434, 3.012432, 3.485811], [5.200823, 9.754558, 5.76417], [6.595749, 5.519187, 3.501683], [5.136408, 4.73234, 5.794085], [7.988982, 8.084376, 3.537577], [6.521711, 7.134137, 5.819104], [1.438525, 5.927993, 19.841706], [7.003442, 8.202315, 17.565736], [4.067887, 4.883563, 19.797387], [2.362815, 4.594498, 17.482763], [1.048106, 8.799399, 19.828964], [6.55497, 11.165715, 17.541144], [3.593082, 7.82785, 19.592912], [1.938588, 7.505786, 17.515918], [6.251695, 6.608253, 19.792436], [4.624187, 6.466849, 17.500645], [3.208012, 10.720014, 19.749883], [0.017127, 2.786247, 17.520991], [5.94484, 9.527127, 19.738421], [4.186584, 9.299182, 17.564976], [1.280004, 5.936478, 15.176013], [6.910151, 8.259337, 12.8872], [4.009578, 4.849844, 15.166997], [2.302483, 4.618766, 12.847893], [8.188827, 11.384799, 15.177132], [6.492643, 11.143368, 12.876634], [3.573062, 7.758854, 15.147401], [1.884049, 7.522776, 12.867743], [6.312394, 6.671892, 15.182789], [4.619789, 6.420299, 12.86235], [1.699858, 3.038371, 15.16521], [0.000523, 2.797628, 12.879799], [5.888456, 9.568325, 15.20768], [4.196078, 9.336013, 12.877925], [1.223277, 5.979189, 10.511947], [6.893605, 8.328874, 8.249501], [4.004751, 4.865102, 10.498661], [2.282143, 4.620201, 8.321983], [8.148747, 11.402512, 10.525306], [5.021916, 3.447135, 8.213231], [3.559354, 7.746777, 10.538048], [1.903758, 7.574494, 8.26192], [6.288003, 6.706036, 10.545306], [4.636421, 6.424757, 8.213047], [1.638298, 3.008306, 10.499694], [7.215472, 5.383624, 8.260116], [5.822572, 9.590787, 10.532034], [4.098051, 9.298395, 8.21895]]}, "relaxed_by_dft_angstrom": {"symbols": ["Ti", "Ti", "Ti", "Ti", "Ti", "Ti", "Ti", "Ti", "Ti", "Ti", "Ti", "Ti", "Ti", "Ti", "Ti", "Ti", "Ti", "Ti", "Ti", "Ti", "Ti", "Ti", "Ti", "Ti", "Ti", "Ti", "Ti", "Ti", "Ti", "Ti", "Ti", "Ti", "Ti", "Ti", "Ti", "Ti", "Ti", "Ti", "Ti", "Ti", "Ti", "Ti", "Ti", "Ti", "Ti", "Ti", "Ti", "Ti", "Cr", "Ti", "Ti", "Ti", "Ti", "Ti", "Ti", "Ti", "Ti", "Ti", "Ti", "Ti", "Ti", "Ti", "Ti", "Ti", "Ti", "Ti", "Ti", "Ti", "Ti", "Ti", "Ti", "Ti", "Ti", "Ti", "Ti", "Ti", "Ti", "Ti", "Ti", "Ti", "Ti", "Ti", "Ti", "Ti"], "cell": [[7.33775, 2.541871, 0.0], [1.46755, 7.625613, 0.0], [-0.807153, 4.109358, 27.962689]], "positions": [[-0.036286, 4.517905, 22.173966], [5.762755, 6.251769, 24.478258], [1.411823, 7.118682, 22.203432], [-0.054221, 6.1982, 24.479419], [2.80697, 9.53356, 22.180734], [1.33551, 8.767377, 24.510376], [2.772836, 4.482467, 22.250277], [2.816156, 11.26691, 24.513903], [4.330074, 6.982949, 22.106651], [2.841413, 6.233495, 24.475705], [5.796874, 9.597352, 22.296037], [4.270079, 8.732752, 24.452335], [7.181216, 12.202631, 22.206957], [5.766373, 11.320316, 24.498308], [-0.10883, 4.530097, 26.823347], [8.03021, 9.745663, 1.172579], [1.359086, 7.081527, 26.833735], [0.698418, 2.118314, 1.166889], [2.826881, 9.607213, 26.834421], [2.16634, 4.66601, 1.191146], [4.284812, 12.162886, 26.831934], [3.631092, 7.209721, 1.173052], [4.292975, 7.073538, 26.816434], [3.636222, 2.12341, 1.164935], [5.76024, 9.609416, 26.811788], [5.110287, 4.673171, 1.159495], [7.232768, 12.168457, 26.834858], [6.569643, 7.201975, 1.162283], [2.15046, 8.038682, 3.498189], [7.990382, 9.747692, 5.819457], [2.175472, 2.933811, 3.532009], [0.753589, 2.061171, 5.81053], [3.661734, 5.532958, 3.526325], [2.172496, 4.666402, 5.713515], [5.112637, 8.050098, 3.510886], [3.618847, 7.268159, 5.786093], [5.102873, 2.999111, 3.488717], [5.202194, 9.745289, 5.7784], [6.599638, 5.510968, 3.504346], [5.134281, 4.726921, 5.793795], [8.006547, 8.069628, 3.531235], [6.533173, 7.134044, 5.807379], [1.256266, 5.915627, 19.784378], [6.947553, 8.265403, 17.491737], [3.969805, 4.945862, 19.832207], [2.311078, 4.607751, 17.46255], [0.880598, 8.8761, 19.81481], [6.505011, 11.237824, 17.532903], [3.435082, 7.933306, 19.805727], [1.858152, 7.533649, 17.48015], [6.188543, 6.703121, 19.741601], [4.537858, 6.499071, 17.508653], [3.097845, 10.791159, 19.802098], [-0.017595, 2.820062, 17.499004], [5.885066, 9.625854, 19.704817], [4.171762, 9.352905, 17.505132], [1.25785, 5.955185, 15.147753], [6.896304, 8.275413, 12.868345], [3.974934, 4.886154, 15.164318], [2.293476, 4.629322, 12.831889], [8.160841, 11.405551, 15.158753], [6.479797, 11.168144, 12.861463], [3.547135, 7.790805, 15.198604], [1.875802, 7.542532, 12.854361], [6.258438, 6.69353, 15.175172], [4.595649, 6.447772, 12.857277], [1.659615, 3.06509, 15.155813], [-0.024035, 2.824262, 12.86791], [5.859706, 9.616148, 15.180826], [4.173631, 9.348483, 12.858996], [1.220667, 5.991294, 10.503165], [6.895303, 8.334577, 8.233341], [3.998568, 4.877216, 10.495222], [2.282233, 4.631244, 8.314317], [8.146494, 11.407629, 10.516762], [5.020804, 3.461688, 8.220937], [3.551747, 7.756818, 10.535212], [1.909102, 7.587495, 8.237073], [6.276706, 6.716312, 10.535851], [4.635749, 6.429535, 8.210498], [1.635225, 3.02658, 10.496452], [7.226238, 5.388772, 8.258214], [5.819928, 9.603128, 10.527229], [4.101882, 9.31356, 8.219331]]}}, {"cell": "Σ7(0001) twist boundary with one Cr", "site": "in place of one Ti, 0.1 Å from site 2, with like sites only 2.93 Å apart, 12 neighbours at 2.65–3.23 Å and the next at 3.82, +3.1 µB", "energy_from_the_grain_eV": -0.207, "dft_version": "0.2.0", "k_mesh": [5, 5, 1], "energy_eV": -211242.268848149, "stress_GPa": [[0.4791, -0.0574, 0.1338], [-0.0574, 0.5847, 0.0735], [0.1338, 0.0735, 0.0659]], "total_site_moment_bohr_magnetons": 1.51, "start_made_by": "relaxation in the learned potential PET-MAD", "start_angstrom": {"symbols": ["Ti", "Ti", "Ti", "Ti", "Ti", "Ti", "Ti", "Ti", "Ti", "Ti", "Ti", "Ti", "Ti", "Ti", "Ti", "Ti", "Ti", "Ti", "Ti", "Ti", "Ti", "Ti", "Ti", "Ti", "Ti", "Ti", "Ti", "Ti", "Ti", "Ti", "Ti", "Ti", "Ti", "Ti", "Ti", "Ti", "Ti", "Ti", "Ti", "Ti", "Ti", "Ti", "Ti", "Ti", "Ti", "Ti", "Ti", "Ti", "Ti", "Ti", "Ti", "Ti", "Ti", "Ti", "Ti", "Ti", "Ti", "Ti", "Ti", "Ti", "Ti", "Ti", "Ti", "Ti", "Ti", "Ti", "Ti", "Ti", "Ti", "Ti", "Ti", "Ti", "Ti", "Ti", "Ti", "Cr", "Ti", "Ti", "Ti", "Ti", "Ti", "Ti", "Ti", "Ti"], "cell": [[7.33775, 2.541871, 0.0], [1.46755, 7.625613, 0.0], [-0.807153, 4.109358, 27.962689]], "positions": [[0.019716, 4.490049, 22.184906], [5.841421, 6.202794, 24.508334], [1.475679, 7.117122, 22.211747], [-0.003345, 6.161457, 24.472132], [2.857455, 9.522144, 22.19972], [1.395068, 8.731846, 24.517356], [2.81029, 4.493554, 22.246249], [2.893393, 11.232727, 24.522879], [4.386389, 6.960948, 22.193535], [2.887667, 6.182667, 24.503302], [5.825722, 9.569854, 22.297149], [4.326312, 8.697818, 24.481821], [7.235283, 12.179883, 22.21747], [5.821183, 11.296542, 24.486705], [-0.027283, 4.469832, 26.840065], [8.100051, 9.664937, 1.183945], [1.427859, 7.018539, 26.852856], [0.777022, 2.040961, 1.184486], [2.89678, 9.543439, 26.858708], [2.263094, 4.592411, 1.220223], [4.366527, 12.095292, 26.857923], [3.717745, 7.117939, 1.2015], [4.365826, 7.009573, 26.843616], [3.7138, 2.040494, 1.190946], [5.832017, 9.545482, 26.821566], [5.190672, 4.587626, 1.2107], [7.304933, 12.098744, 26.857118], [6.652449, 7.108315, 1.179413], [2.245021, 7.923147, 3.498486], [8.075197, 9.60753, 5.751809], [2.253006, 2.833852, 3.541012], [0.847994, 1.979746, 5.812305], [3.787493, 5.433639, 3.598378], [2.271556, 4.550948, 5.732723], [5.186397, 7.982353, 3.538312], [3.7046, 7.1991, 5.817454], [5.175931, 2.905072, 3.539248], [5.31325, 9.671598, 5.881837], [6.657638, 5.386066, 3.524011], [5.265474, 4.532995, 6.080052], [8.103564, 7.948845, 3.534883], [6.607445, 7.028007, 5.769346], [1.174689, 5.952001, 19.764857], [6.848777, 8.313145, 17.49869], [3.957862, 4.988056, 19.796725], [2.245787, 4.705533, 17.472782], [0.857415, 8.909556, 19.771294], [6.433748, 11.290584, 17.509935], [3.429172, 7.871263, 19.776452], [1.780579, 7.590766, 17.466144], [6.154633, 6.708857, 19.734813], [4.510198, 6.550358, 17.460845], [3.050004, 10.825075, 19.783214], [-0.080955, 2.890572, 17.478442], [5.791392, 9.670621, 19.683807], [4.070274, 9.43303, 17.502463], [1.172686, 6.051448, 15.120809], [6.815019, 8.391126, 12.832475], [3.886559, 4.972516, 15.13728], [2.193278, 4.74199, 12.804797], [8.08499, 11.504841, 15.128414], [6.397483, 11.265176, 12.846814], [3.463855, 7.885524, 15.135411], [1.788057, 7.650052, 12.809594], [6.198861, 6.782196, 15.130689], [4.511381, 6.552687, 12.835582], [1.590291, 3.158596, 15.122956], [-0.101521, 2.912057, 12.825905], [5.778128, 9.685751, 15.154034], [4.10795, 9.449676, 12.829525], [1.138635, 6.093931, 10.454511], [6.79633, 8.396003, 8.160497], [3.946829, 4.979074, 10.509606], [2.278641, 4.65134, 8.307725], [8.020575, 11.541903, 10.451705], [4.828669, 3.375274, 8.306914], [3.450615, 7.849422, 10.494292], [1.734589, 7.696897, 8.176082], [6.20923, 6.850413, 10.52011], [4.592801, 6.400282, 8.257503], [1.557521, 3.121105, 10.475808], [7.176199, 5.433629, 8.222547], [5.757527, 9.750344, 10.428053], [4.01587, 9.34603, 8.208623]]}, "relaxed_by_dft_angstrom": {"symbols": ["Ti", "Ti", "Ti", "Ti", "Ti", "Ti", "Ti", "Ti", "Ti", "Ti", "Ti", "Ti", "Ti", "Ti", "Ti", "Ti", "Ti", "Ti", "Ti", "Ti", "Ti", "Ti", "Ti", "Ti", "Ti", "Ti", "Ti", "Ti", "Ti", "Ti", "Ti", "Ti", "Ti", "Ti", "Ti", "Ti", "Ti", "Ti", "Ti", "Ti", "Ti", "Ti", "Ti", "Ti", "Ti", "Ti", "Ti", "Ti", "Ti", "Ti", "Ti", "Ti", "Ti", "Ti", "Ti", "Ti", "Ti", "Ti", "Ti", "Ti", "Ti", "Ti", "Ti", "Ti", "Ti", "Ti", "Ti", "Ti", "Ti", "Ti", "Ti", "Ti", "Ti", "Ti", "Ti", "Cr", "Ti", "Ti", "Ti", "Ti", "Ti", "Ti", "Ti", "Ti"], "cell": [[7.33775, 2.541871, 0.0], [1.46755, 7.625613, 0.0], [-0.807153, 4.109358, 27.962689]], "positions": [[0.025639, 4.492493, 22.184155], [5.851164, 6.202804, 24.502222], [1.481763, 7.109614, 22.217654], [6.1e-05, 6.165969, 24.471078], [2.868947, 9.518118, 22.206143], [1.401869, 8.731762, 24.50884], [2.815284, 4.497366, 22.236709], [2.900326, 11.237916, 24.517246], [4.392738, 6.962891, 22.205495], [2.896385, 6.188489, 24.495783], [5.833308, 9.57058, 22.29463], [4.337019, 8.702276, 24.477761], [7.249362, 12.1746, 22.207129], [5.827093, 11.301718, 24.477163], [-0.0289, 4.486224, 26.832382], [8.106453, 9.698208, 1.182048], [1.43328, 7.033742, 26.846414], [0.777483, 2.073033, 1.169692], [2.896402, 9.561693, 26.846275], [2.252632, 4.622903, 1.200025], [4.365529, 12.111336, 26.84583], [3.715358, 7.158219, 1.187992], [4.371515, 7.025543, 26.836871], [3.719156, 2.073448, 1.180288], [5.835443, 9.567159, 26.813963], [5.187642, 4.619635, 1.177559], [7.304322, 12.116534, 26.844998], [6.647012, 7.147833, 1.172881], [2.238947, 7.988828, 3.501048], [8.068088, 9.714941, 5.803003], [2.262611, 2.903707, 3.523174], [0.867417, 2.056148, 5.788977], [3.759898, 5.495867, 3.5496], [2.253433, 4.640487, 5.721467], [5.185562, 8.027814, 3.525563], [3.693724, 7.259899, 5.813288], [5.18173, 2.96134, 3.517205], [5.283793, 9.732636, 5.839254], [6.671825, 5.460216, 3.503547], [5.239718, 4.684609, 5.87555], [8.092512, 8.018622, 3.531206], [6.622635, 7.113362, 5.807542], [1.16672, 5.944226, 19.777619], [6.843688, 8.294605, 17.509006], [3.953066, 4.970054, 19.798348], [2.242513, 4.683278, 17.484537], [0.840533, 8.899177, 19.761398], [6.428168, 11.264606, 17.513324], [3.421742, 7.85963, 19.788213], [1.778386, 7.571801, 17.477087], [6.148383, 6.69497, 19.751698], [4.505131, 6.527665, 17.472115], [3.039234, 10.81765, 19.787938], [-0.081474, 2.871932, 17.491985], [5.783125, 9.656521, 19.693966], [4.06721, 9.412502, 17.512625], [1.170795, 6.012006, 15.1445], [6.813976, 8.32729, 12.859309], [3.889637, 4.931813, 15.146659], [2.205686, 4.68103, 12.828921], [8.07933, 11.466129, 15.145252], [6.39825, 11.217107, 12.82591], [3.461991, 7.842479, 15.152563], [1.787914, 7.60568, 12.831277], [6.186535, 6.74724, 15.147179], [4.504987, 6.492534, 12.834667], [1.581537, 3.11992, 15.14424], [-0.109759, 2.868926, 12.846219], [5.777256, 9.65742, 15.177582], [4.099768, 9.399801, 12.852196], [1.152762, 6.020476, 10.516077], [6.827247, 8.365509, 8.222875], [3.910987, 4.89616, 10.496012], [2.180022, 4.643319, 8.305159], [8.03932, 11.461076, 10.490235], [4.916526, 3.449939, 8.194488], [3.464363, 7.798407, 10.513155], [1.845165, 7.597831, 8.222054], [6.203829, 6.769508, 10.523138], [4.591535, 6.412231, 8.225373], [1.524574, 3.059437, 10.508843], [7.166312, 5.417598, 8.189474], [5.738029, 9.649796, 10.536026], [4.031741, 9.354721, 8.21606]]}}, {"cell": "Σ7(0001) twist boundary with one Cr", "site": "interstitial, 6 neighbours at 2.34–2.38 Å and the next at 3.41", "energy_from_the_grain_eV": 0.74, "dft_version": "0.2.0", "k_mesh": [5, 5, 1], "energy_eV": -213745.67219070357, "stress_GPa": [[-0.7158, 0.0111, 0.0307], [0.0111, -0.7112, -0.0055], [0.0307, -0.0055, -0.8785]], "total_site_moment_bohr_magnetons": -0.0, "start_made_by": "relaxation in the learned potential PET-MAD", "start_angstrom": {"symbols": ["Ti", "Ti", "Ti", "Ti", "Ti", "Ti", "Ti", "Ti", "Ti", "Ti", "Ti", "Ti", "Ti", "Ti", "Ti", "Ti", "Ti", "Ti", "Ti", "Ti", "Ti", "Ti", "Ti", "Ti", "Ti", "Ti", "Ti", "Ti", "Ti", "Ti", "Ti", "Ti", "Ti", "Ti", "Ti", "Ti", "Ti", "Ti", "Ti", "Ti", "Ti", "Ti", "Ti", "Ti", "Ti", "Ti", "Ti", "Ti", "Ti", "Ti", "Ti", "Ti", "Ti", "Ti", "Ti", "Ti", "Ti", "Ti", "Ti", "Ti", "Ti", "Ti", "Ti", "Ti", "Ti", "Ti", "Ti", "Ti", "Ti", "Ti", "Ti", "Ti", "Ti", "Ti", "Ti", "Ti", "Ti", "Ti", "Ti", "Ti", "Ti", "Ti", "Ti", "Ti", "Cr"], "cell": [[7.33775, 2.541871, 0.0], [1.46755, 7.625613, 0.0], [-0.807153, 4.109358, 27.962689]], "positions": [[0.101134, 4.549788, 22.178335], [5.849836, 6.243735, 24.56911], [1.233261, 7.188932, 22.337147], [-0.075059, 6.15404, 24.551468], [2.816095, 9.458478, 22.181187], [1.371203, 8.792455, 24.570547], [2.861744, 4.322441, 22.34189], [2.873872, 11.260989, 24.569245], [4.529649, 7.160908, 22.340254], [2.867699, 6.225268, 24.417455], [5.809332, 9.611002, 22.369124], [4.286724, 8.814648, 24.550259], [7.178985, 12.284813, 22.178943], [5.879395, 11.335819, 24.550881], [-0.053341, 4.522914, 26.882598], [8.075815, 9.741, 1.20826], [1.41948, 7.066655, 26.860332], [0.756269, 2.118707, 1.199761], [2.863566, 9.610262, 26.896635], [2.219828, 4.652623, 1.233663], [4.347384, 12.169375, 26.856199], [3.688362, 7.202715, 1.207908], [4.330728, 7.062795, 26.845683], [3.687407, 2.115531, 1.177941], [5.808521, 9.610652, 26.867876], [5.165102, 4.654045, 1.199395], [7.290474, 12.156897, 26.896416], [6.610821, 7.192845, 1.19767], [2.197216, 8.020515, 3.518296], [8.023885, 9.728613, 5.816578], [2.229027, 2.915118, 3.551744], [0.798084, 2.048946, 5.815691], [3.7237, 5.524785, 3.555302], [2.223158, 4.648966, 5.721321], [5.157541, 8.04458, 3.528848], [3.653483, 7.267751, 5.799577], [5.147231, 2.985718, 3.516852], [5.244852, 9.726634, 5.798353], [6.65266, 5.490654, 3.519593], [5.19083, 4.712325, 5.818027], [8.054738, 8.053961, 3.554762], [6.57412, 7.119891, 5.801699], [0.932782, 5.913729, 19.640955], [6.767714, 8.209806, 17.437787], [4.097666, 4.709982, 19.642476], [2.245844, 4.646527, 17.408569], [0.923626, 8.807552, 19.820826], [6.527019, 11.154792, 17.440064], [3.571219, 8.051929, 19.641611], [1.808862, 7.541474, 17.409173], [6.081859, 6.612684, 19.821266], [4.535514, 6.473891, 17.407675], [3.06785, 10.869983, 19.825427], [-0.067589, 2.831046, 17.527399], [5.803439, 9.615061, 19.701091], [4.099772, 9.472868, 17.435664], [1.18817, 5.984728, 15.115226], [6.84264, 8.288132, 12.834327], [3.900242, 4.884394, 15.11469], [2.230234, 4.651155, 12.798545], [8.125864, 11.43856, 15.119792], [6.425198, 11.180332, 12.835838], [3.502828, 7.796974, 15.127388], [1.819427, 7.553813, 12.824606], [6.218498, 6.682581, 15.126219], [4.54466, 6.456163, 12.822307], [1.589589, 3.091776, 15.114643], [-0.073475, 2.832264, 12.827629], [5.801646, 9.610823, 15.136267], [4.117112, 9.36534, 12.832621], [1.162611, 6.013383, 10.476224], [6.840302, 8.348675, 8.214375], [3.949255, 4.890881, 10.47443], [2.232504, 4.647094, 8.306115], [8.098432, 11.426544, 10.498366], [4.976537, 3.469659, 8.229105], [3.503292, 7.769606, 10.511561], [1.875897, 7.608533, 8.233594], [6.23511, 6.732948, 10.511543], [4.60361, 6.432186, 8.210102], [1.584267, 3.037088, 10.474308], [7.178904, 5.398852, 8.229321], [5.765917, 9.613188, 10.512254], [4.058741, 9.326411, 8.211149], [2.867215, 6.231632, 20.893953]]}, "relaxed_by_dft_angstrom": {"symbols": ["Ti", "Ti", "Ti", "Ti", "Ti", "Ti", "Ti", "Ti", "Ti", "Ti", "Ti", "Ti", "Ti", "Ti", "Ti", "Ti", "Ti", "Ti", "Ti", "Ti", "Ti", "Ti", "Ti", "Ti", "Ti", "Ti", "Ti", "Ti", "Ti", "Ti", "Ti", "Ti", "Ti", "Ti", "Ti", "Ti", "Ti", "Ti", "Ti", "Ti", "Ti", "Ti", "Ti", "Ti", "Ti", "Ti", "Ti", "Ti", "Ti", "Ti", "Ti", "Ti", "Ti", "Ti", "Ti", "Ti", "Ti", "Ti", "Ti", "Ti", "Ti", "Ti", "Ti", "Ti", "Ti", "Ti", "Ti", "Ti", "Ti", "Ti", "Ti", "Ti", "Ti", "Ti", "Ti", "Ti", "Ti", "Ti", "Ti", "Ti", "Ti", "Ti", "Ti", "Ti", "Cr"], "cell": [[7.33775, 2.541871, 0.0], [1.46755, 7.625613, 0.0], [-0.807153, 4.109358, 27.962689]], "positions": [[0.138568, 4.573433, 22.158932], [5.859525, 6.23162, 24.572196], [1.220139, 7.228388, 22.330831], [-0.099177, 6.159421, 24.565295], [2.814205, 9.414344, 22.1587], [1.376505, 8.799737, 24.574215], [2.828978, 4.28628, 22.330034], [2.862293, 11.257294, 24.572921], [4.570653, 7.150965, 22.330554], [2.871755, 6.221246, 24.389753], [5.809935, 9.611784, 22.356145], [4.306471, 8.830936, 24.564495], [7.136102, 12.306395, 22.159587], [5.887882, 11.307781, 24.564916], [-0.060203, 4.522473, 26.8842], [8.072327, 9.740895, 1.199393], [1.424198, 7.06316, 26.8429], [0.764464, 2.118626, 1.202607], [2.869744, 9.615275, 26.897191], [2.219395, 4.644807, 1.223341], [4.349024, 12.170933, 26.838342], [3.691367, 7.202407, 1.199027], [4.329062, 7.06094, 26.828721], [3.687474, 2.113431, 1.172169], [5.809813, 9.610126, 26.881203], [5.163148, 4.644026, 1.201765], [7.293661, 12.148199, 26.897015], [6.604172, 7.195435, 1.199722], [2.195223, 8.022358, 3.51618], [8.022572, 9.729378, 5.815723], [2.229054, 2.917308, 3.549229], [0.796507, 2.051577, 5.82017], [3.722412, 5.526188, 3.550218], [2.222452, 4.651824, 5.720241], [5.155558, 8.046063, 3.529129], [3.653208, 7.272434, 5.796921], [5.145007, 2.984622, 3.51456], [5.244843, 9.726831, 5.796501], [6.651729, 5.491114, 3.520786], [5.187019, 4.715352, 5.818593], [8.054875, 8.052824, 3.550427], [6.572797, 7.122491, 5.799104], [0.986528, 5.901441, 19.586638], [6.718827, 8.21758, 17.441097], [4.088626, 4.754956, 19.588189], [2.224598, 4.630355, 17.412346], [0.919497, 8.807017, 19.873383], [6.549492, 11.105843, 17.442878], [3.524914, 8.011122, 19.584432], [1.801819, 7.573102, 17.410746], [6.079431, 6.620389, 19.870835], [4.56866, 6.460873, 17.410906], [3.073151, 10.86943, 19.872619], [-0.064106, 2.831212, 17.55191], [5.801724, 9.610429, 19.70948], [4.137452, 9.517681, 17.442283], [1.177955, 5.993761, 15.120964], [6.849544, 8.286535, 12.832778], [3.896802, 4.868818, 15.121075], [2.230833, 4.653712, 12.814224], [8.117706, 11.454414, 15.12102], [6.425396, 11.187909, 12.83568], [3.517159, 7.802677, 15.138353], [1.823137, 7.554779, 12.84017], [6.23428, 6.680573, 15.128486], [4.542324, 6.458125, 12.838302], [1.580573, 3.079404, 15.116712], [-0.073875, 2.83509, 12.824055], [5.803485, 9.610551, 15.117274], [4.112477, 9.3627, 12.834755], [1.165169, 6.013944, 10.476955], [6.839417, 8.350099, 8.213055], [3.948898, 4.890973, 10.477422], [2.23194, 4.647658, 8.30764], [8.099616, 11.42235, 10.498255], [4.978045, 3.473895, 8.229189], [3.50087, 7.76998, 10.511237], [1.873101, 7.614828, 8.229738], [6.229401, 6.73472, 10.514147], [4.599247, 6.433565, 8.212495], [1.586631, 3.042331, 10.479992], [7.177403, 5.400354, 8.236256], [5.765779, 9.615524, 10.512397], [4.05669, 9.331582, 8.211234], [2.870263, 6.220828, 20.943749]]}}], "run_times": ["r²SCAN lattice constants in the DFT code (2 atoms): 86 s on 16 vCPUs (Intel Xeon).", "r²SCAN equation of state in the DFT code (2 atoms): 23 s on 16 vCPUs (Intel Xeon).", "vibrations with the learned potential PET-MAD (96 atoms): 45 s on 16 vCPUs (AMD EPYC).", "search for sites, and vibrations, with the learned potential PET-MAD, 4 runs (84 to 112 atoms): 116 to 316 s each on 16 vCPUs (AMD EPYC, Intel Xeon).", "r²SCAN relaxation, 5 runs (84 to 112 atoms): 31 to 305 s each on 16 vCPUs (AMD EPYC, Intel Xeon).", "r²SCAN relaxation, 12 runs (84 to 113 atoms): 798 to 5,904 s each on 60 vCPUs (AMD EPYC, Intel Xeon).", "search for the boundary's structure with the learned potential PET-MAD, 3 runs (84 to 112 atoms): 113 to 236 s each on 16 vCPUs (AMD EPYC, Intel Xeon)."]}